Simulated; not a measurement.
{"material": "Mo in Rh at 500 K", "family": "solutes at the grain boundaries of liners, plugs and other chip metals", "design": {"metal": "Rh", "solute": "Mo", "kelvin": 500}, "subject": "A solute's segregation to high-angle grain boundaries of a metal", "method": "The DFT code: r²SCAN with PAW at 420 eV and Gaussian smearing of 0.2 eV, extrapolated to none, with spin where the host is Co, and a starting spin on solutes that may keep one. One solute lies in a crystal of 96 to 128 atoms, or at one of three high-angle boundaries in a periodic bicrystal of 80 to 112. The learned potential PET-OMat (or PET-MAD, for Ti, and for O and F in Co, Mo and W) picks up to four sites at each, and DFT relaxes them. The boundaries' widths, the harmonic vibrations and the thermal expansion come from such a potential. White and Coghlan's isotherm combines the sites. Each energy is corrected, from DFT's stress, for the strain that the cell would release if the grain could swell or the boundary widen. The boundary's stiffness is the potential's.", "check_against_measurements": {"summary": "No usable free energy of one solute was found measured in any of these metals, so the checks are on others. On fourteen pairs in Cu, Ni, Al, Pt and Nb, the change between two solutes was 0.28 eV off, against 0.46 for predicting no change, and on ten in Fe it was 0.55 against 0.35, mostly since P and S were 1.1 and 0.7 eV too strong, with nearly every large change in the right direction. The measured values were about 0.6 of ours, so the error grows with the strength. Four pairs in hcp metals were checked, which is too few for a verdict. Ca and Y in Mg (−0.37 and −0.25 eV) were near the −0.32 and −0.27 that we derived from single boundaries' profiles (Mouhib 2024, whose own value from the peak is about −0.16, and Robson 2016). Co and Cr in Zr were too strong by 1.2 and 0.5 eV, against tracer diffusion's −0.07 and 0 (Corvalán Moya 2007), and the cause is unchecked. In an as-grown Ru film, which needn't be at equilibrium, one impurity that segregates in our calculation wasn't enriched at the boundaries (Wang and co-workers). Nothing checks the deepest site or the added volume, and the clean boundaries' energies, which the reports print, failed a check against hot metals, by threefold in W and Mo.", "properties": {"free energy of segregation to the boundaries": {"bar": "unchecked", "least_change_taken_as_resolved": "0.7 eV"}}, "failed": {"a clean boundary's energy": "an error in a change of 0.60 in the logarithm, against a bar of 0.30 and 0.50 for predicting no change"}}, "limits": "Three ordered boundaries stand for a polycrystal's. The sites fill independently, so solutes neither attract nor repel one another, beyond their own images 5 to 10 Å away. Whether the solute would dissolve or precipitate isn't tested. A site is set aside if the boundary rebuilds around it and stays so without the solute. In the small cell one grain can slide about 1 Å towards a solute. Such sites are kept, and their number is rough. A solute with no preference comes out near −0.05 eV, since the sites that are counted can make several monolayers. The boundaries in Ti, hcp Co and Au include twins or other boundaries of low energy, since some that are more general rebuild in the potential. r²SCAN in the DFT code gives hcp Co a fault of −75 mJ/m², against a measured 27 (Korner 1983), and magnetises Pd, which is held nonmagnetic here. The causes are unchecked. A solute with spin starts from one state in each cell, and no lower one is sought. In test cells of non-magnetic metals, of which only Cu's had a grain boundary, other starts lowered none by more than 0.13 eV, except Co in Au (0.7 eV). At the twist boundaries of Ti and hcp Co, the k-mesh lacks some of the cell's symmetry along its long axis, which the DFT code may warn of. The effect wasn't measured.", "values": [{"property": "volume that one dissolved atom adds", "value": 1.489, "unit": "Å³"}, {"property": "free energy of segregation to the boundaries", "value": -0.164, "unit": "eV"}, {"property": "segregation energy at the deepest site that was calculated", "value": -0.175, "unit": "eV"}], "free_energy_of_segregation_eV_by_kelvin": {"400": -0.161, "500": -0.164, "600": -0.168, "700": -0.173, "800": -0.18, "900": -0.187}, "report": "Rh is fcc here, with a = 3.800 Å and a bulk modulus of 282 GPa.\nIn the grain, Mo (in place of one Rh, 12 neighbours at 2.67 Å and the next at 3.81) changes the volume by +1.49 Å³, or +11% of one Rh atom's. The learned potential PET-OMat relaxed that cell, and r²SCAN's forces on it were too small to ask for a further step.\nThe energy to move one Mo from the grain to each site, without vibrations, so that a negative one attracts it. The learned potential PET-OMat picked and first relaxed these sites, and r²SCAN in the DFT code relaxed them further wherever its forces asked for that. A site's number names a place in that clean boundary, and is the same for every solute in this metal. Its count can take in other sites that are nearly alike.\n  Σ5(210) tilt, clean 1.48 J/m² at 0 K:\n    -0.11 eV, counted as 6.2 sites/nm² (in place of one Rh, 0.0 Å from site 1, with like sites only 2.37 Å apart, 10 neighbours at 2.34–2.83 Å and the next at 3.65)\n    -0.10 eV, counted as 12.4 sites/nm² (in place of one Rh, 0.1 Å from site 4, 12 neighbours at 2.55–2.76 Å and the next at 3.67)\n    -0.05 eV, counted as 6.2 sites/nm² (in place of one Rh, 0.0 Å from site 1, with like sites only 2.37 Å apart, 10 neighbours at 2.33–2.84 Å and the next at 3.63)\n  Σ9(221) tilt, clean 1.19 J/m² at 0 K:\n    -0.15 eV, counted as 9.2 sites/nm² (in place of one Rh, 0.0 Å from site 6, with like sites only 2.68 Å apart, 12 neighbours at 2.65–2.72 Å and the next at 3.78)\n    +0.02 eV, counted as 9.2 sites/nm² (in place of one Rh, 0.0 Å from site 5, with like sites only 2.69 Å apart, 12 neighbours at 2.62–2.71 Å and the next at 3.75)\n    +0.03 eV, counted as 9.2 sites/nm² (in place of one Rh, 0.1 Å from site 2, with like sites only 2.69 Å apart, 11 neighbours at 2.47–3.14 Å and the next at 3.67)\n  Σ5(100) twist, clean 1.22 J/m² at 0 K:\n    -0.18 eV, counted as 22.2 sites/nm² (in place of one Rh, 0.1 Å from site 3, with like sites only 2.67 Å apart, 12 neighbours at 2.60–2.74 Å and the next at 3.76)\n    +0.05 eV, counted as 22.2 sites/nm² (in place of one Rh, 0.0 Å from site 1, with like sites only 2.46 Å apart, 10 neighbours at 2.42–2.78 Å and the next at 3.45)\n    +0.20 eV, counted as 2.8 sites/nm² (in place of one Rh, 0.0 Å from site 4, 12 neighbours at 2.66–2.67 Å and the next at 3.78)\nTo the three boundaries together, at 500 K and a quarter of a monolayer, the free energy of segregation is -0.16 eV. It would be -0.15 without the vibrations and thermal expansion, which are the learned potential's, on the structures that it relaxed.", "cells": [{"cell": "clean grain", "k_mesh": [6, 6, 6], "energy_eV": -692849.3279165209, "stress_GPa": [[-0.2297, 0.0, -0.0], [0.0, -0.2297, 0.0], [-0.0, 0.0, -0.2297]], "total_site_moment_bohr_magnetons": 0.0, "start_made_by": "the ideal lattice", "start_angstrom": {"symbols": ["Rh", "Rh", "Rh", "Rh", "Rh", "Rh", "Rh", "Rh", "Rh", "Rh", "Rh", "Rh", "Rh", "Rh", "Rh", "Rh", "Rh", "Rh", "Rh", "Rh", "Rh", "Rh", "Rh", "Rh", "Rh", "Rh", "Rh", "Rh", "Rh", "Rh", "Rh", "Rh", "Rh", "Rh", "Rh", "Rh", "Rh", "Rh", "Rh", "Rh", "Rh", "Rh", "Rh", "Rh", "Rh", "Rh", "Rh", "Rh", "Rh", "Rh", "Rh", "Rh", "Rh", "Rh", "Rh", "Rh", "Rh", "Rh", "Rh", "Rh", "Rh", "Rh", "Rh", "Rh", "Rh", "Rh", "Rh", "Rh", "Rh", "Rh", "Rh", "Rh", "Rh", "Rh", "Rh", "Rh", "Rh", "Rh", "Rh", "Rh", "Rh", "Rh", "Rh", "Rh", "Rh", "Rh", "Rh", "Rh", "Rh", "Rh", "Rh", "Rh", "Rh", "Rh", "Rh", "Rh", "Rh", "Rh", "Rh", "Rh", "Rh", "Rh", "Rh", "Rh", "Rh", "Rh", "Rh", "Rh"], "cell": [[11.3991, 0.0, 0.0], [0.0, 11.3991, 0.0], [0.0, 0.0, 11.3991]], "positions": [[0.0, 0.0, 0.0], [0.0, 1.89985, 1.89985], [1.89985, 0.0, 1.89985], [1.89985, 1.89985, 0.0], [0.0, 0.0, 3.7997], [0.0, 1.89985, 5.69955], [1.89985, 0.0, 5.69955], [1.89985, 1.89985, 3.7997], [0.0, 0.0, 7.5994], [0.0, 1.89985, 9.49925], [1.89985, 0.0, 9.49925], [1.89985, 1.89985, 7.5994], [0.0, 3.7997, 0.0], [0.0, 5.69955, 1.89985], [1.89985, 3.7997, 1.89985], [1.89985, 5.69955, 0.0], [0.0, 3.7997, 3.7997], [0.0, 5.69955, 5.69955], [1.89985, 3.7997, 5.69955], [1.89985, 5.69955, 3.7997], [0.0, 3.7997, 7.5994], [0.0, 5.69955, 9.49925], [1.89985, 3.7997, 9.49925], [1.89985, 5.69955, 7.5994], [0.0, 7.5994, 0.0], [0.0, 9.49925, 1.89985], [1.89985, 7.5994, 1.89985], [1.89985, 9.49925, 0.0], [0.0, 7.5994, 3.7997], [0.0, 9.49925, 5.69955], [1.89985, 7.5994, 5.69955], [1.89985, 9.49925, 3.7997], [0.0, 7.5994, 7.5994], [0.0, 9.49925, 9.49925], [1.89985, 7.5994, 9.49925], [1.89985, 9.49925, 7.5994], [3.7997, 0.0, 0.0], [3.7997, 1.89985, 1.89985], [5.69955, 0.0, 1.89985], [5.69955, 1.89985, 0.0], [3.7997, 0.0, 3.7997], [3.7997, 1.89985, 5.69955], [5.69955, 0.0, 5.69955], [5.69955, 1.89985, 3.7997], [3.7997, 0.0, 7.5994], [3.7997, 1.89985, 9.49925], [5.69955, 0.0, 9.49925], [5.69955, 1.89985, 7.5994], [3.7997, 3.7997, 0.0], [3.7997, 5.69955, 1.89985], [5.69955, 3.7997, 1.89985], [5.69955, 5.69955, 0.0], [3.7997, 3.7997, 3.7997], [3.7997, 5.69955, 5.69955], [5.69955, 3.7997, 5.69955], [5.69955, 5.69955, 3.7997], [3.7997, 3.7997, 7.5994], [3.7997, 5.69955, 9.49925], [5.69955, 3.7997, 9.49925], [5.69955, 5.69955, 7.5994], [3.7997, 7.5994, 0.0], [3.7997, 9.49925, 1.89985], [5.69955, 7.5994, 1.89985], [5.69955, 9.49925, 0.0], [3.7997, 7.5994, 3.7997], [3.7997, 9.49925, 5.69955], [5.69955, 7.5994, 5.69955], [5.69955, 9.49925, 3.7997], [3.7997, 7.5994, 7.5994], [3.7997, 9.49925, 9.49925], [5.69955, 7.5994, 9.49925], [5.69955, 9.49925, 7.5994], [7.5994, 0.0, 0.0], [7.5994, 1.89985, 1.89985], [9.49925, 0.0, 1.89985], [9.49925, 1.89985, 0.0], [7.5994, 0.0, 3.7997], [7.5994, 1.89985, 5.69955], [9.49925, 0.0, 5.69955], [9.49925, 1.89985, 3.7997], [7.5994, 0.0, 7.5994], [7.5994, 1.89985, 9.49925], [9.49925, 0.0, 9.49925], [9.49925, 1.89985, 7.5994], [7.5994, 3.7997, 0.0], [7.5994, 5.69955, 1.89985], [9.49925, 3.7997, 1.89985], [9.49925, 5.69955, 0.0], [7.5994, 3.7997, 3.7997], [7.5994, 5.69955, 5.69955], [9.49925, 3.7997, 5.69955], [9.49925, 5.69955, 3.7997], [7.5994, 3.7997, 7.5994], [7.5994, 5.69955, 9.49925], [9.49925, 3.7997, 9.49925], [9.49925, 5.69955, 7.5994], [7.5994, 7.5994, 0.0], [7.5994, 9.49925, 1.89985], [9.49925, 7.5994, 1.89985], [9.49925, 9.49925, 0.0], [7.5994, 7.5994, 3.7997], [7.5994, 9.49925, 5.69955], [9.49925, 7.5994, 5.69955], [9.49925, 9.49925, 3.7997], [7.5994, 7.5994, 7.5994], [7.5994, 9.49925, 9.49925], [9.49925, 7.5994, 9.49925], [9.49925, 9.49925, 7.5994]]}, "relaxed_by_dft_angstrom": {"symbols": ["Rh", "Rh", "Rh", "Rh", "Rh", "Rh", "Rh", "Rh", "Rh", "Rh", "Rh", "Rh", "Rh", "Rh", "Rh", "Rh", "Rh", "Rh", "Rh", "Rh", "Rh", "Rh", "Rh", "Rh", "Rh", "Rh", "Rh", "Rh", "Rh", "Rh", "Rh", "Rh", "Rh", "Rh", "Rh", "Rh", "Rh", "Rh", "Rh", "Rh", "Rh", "Rh", "Rh", "Rh", "Rh", "Rh", "Rh", "Rh", "Rh", "Rh", "Rh", "Rh", "Rh", "Rh", "Rh", "Rh", "Rh", "Rh", "Rh", "Rh", "Rh", "Rh", "Rh", "Rh", "Rh", "Rh", "Rh", "Rh", "Rh", "Rh", "Rh", "Rh", "Rh", "Rh", "Rh", "Rh", "Rh", "Rh", "Rh", "Rh", "Rh", "Rh", "Rh", "Rh", "Rh", "Rh", "Rh", "Rh", "Rh", "Rh", "Rh", "Rh", "Rh", "Rh", "Rh", "Rh", "Rh", "Rh", "Rh", "Rh", "Rh", "Rh", "Rh", "Rh", "Rh", "Rh", "Rh", "Rh"], "cell": [[11.3991, 0.0, 0.0], [0.0, 11.3991, 0.0], [0.0, 0.0, 11.3991]], "positions": [[-0.0, -0.0, -0.0], [-0.0, 1.89985, 1.89985], [1.89985, -0.0, 1.89985], [1.89985, 1.89985, -0.0], [-0.0, -0.0, 3.7997], [-0.0, 1.89985, 5.69955], [1.89985, -0.0, 5.69955], [1.89985, 1.89985, 3.7997], [-0.0, -0.0, 7.5994], [-0.0, 1.89985, 9.49925], [1.89985, -0.0, 9.49925], [1.89985, 1.89985, 7.5994], [-0.0, 3.7997, -0.0], [-0.0, 5.69955, 1.89985], [1.89985, 3.7997, 1.89985], [1.89985, 5.69955, -0.0], [-0.0, 3.7997, 3.7997], [-0.0, 5.69955, 5.69955], [1.89985, 3.7997, 5.69955], [1.89985, 5.69955, 3.7997], [-0.0, 3.7997, 7.5994], [-0.0, 5.69955, 9.49925], [1.89985, 3.7997, 9.49925], [1.89985, 5.69955, 7.5994], [-0.0, 7.5994, -0.0], [-0.0, 9.49925, 1.89985], [1.89985, 7.5994, 1.89985], [1.89985, 9.49925, -0.0], [-0.0, 7.5994, 3.7997], [-0.0, 9.49925, 5.69955], [1.89985, 7.5994, 5.69955], [1.89985, 9.49925, 3.7997], [-0.0, 7.5994, 7.5994], [-0.0, 9.49925, 9.49925], [1.89985, 7.5994, 9.49925], [1.89985, 9.49925, 7.5994], [3.7997, -0.0, -0.0], [3.7997, 1.89985, 1.89985], [5.69955, -0.0, 1.89985], [5.69955, 1.89985, -0.0], [3.7997, -0.0, 3.7997], [3.7997, 1.89985, 5.69955], [5.69955, -0.0, 5.69955], [5.69955, 1.89985, 3.7997], [3.7997, -0.0, 7.5994], [3.7997, 1.89985, 9.49925], [5.69955, -0.0, 9.49925], [5.69955, 1.89985, 7.5994], [3.7997, 3.7997, -0.0], [3.7997, 5.69955, 1.89985], [5.69955, 3.7997, 1.89985], [5.69955, 5.69955, -0.0], [3.7997, 3.7997, 3.7997], [3.7997, 5.69955, 5.69955], [5.69955, 3.7997, 5.69955], [5.69955, 5.69955, 3.7997], [3.7997, 3.7997, 7.5994], [3.7997, 5.69955, 9.49925], [5.69955, 3.7997, 9.49925], [5.69955, 5.69955, 7.5994], [3.7997, 7.5994, -0.0], [3.7997, 9.49925, 1.89985], [5.69955, 7.5994, 1.89985], [5.69955, 9.49925, -0.0], [3.7997, 7.5994, 3.7997], [3.7997, 9.49925, 5.69955], [5.69955, 7.5994, 5.69955], [5.69955, 9.49925, 3.7997], [3.7997, 7.5994, 7.5994], [3.7997, 9.49925, 9.49925], [5.69955, 7.5994, 9.49925], [5.69955, 9.49925, 7.5994], [7.5994, -0.0, -0.0], [7.5994, 1.89985, 1.89985], [9.49925, -0.0, 1.89985], [9.49925, 1.89985, -0.0], [7.5994, -0.0, 3.7997], [7.5994, 1.89985, 5.69955], [9.49925, -0.0, 5.69955], [9.49925, 1.89985, 3.7997], [7.5994, -0.0, 7.5994], [7.5994, 1.89985, 9.49925], [9.49925, -0.0, 9.49925], [9.49925, 1.89985, 7.5994], [7.5994, 3.7997, -0.0], [7.5994, 5.69955, 1.89985], [9.49925, 3.7997, 1.89985], [9.49925, 5.69955, -0.0], [7.5994, 3.7997, 3.7997], [7.5994, 5.69955, 5.69955], [9.49925, 3.7997, 5.69955], [9.49925, 5.69955, 3.7997], [7.5994, 3.7997, 7.5994], [7.5994, 5.69955, 9.49925], [9.49925, 3.7997, 9.49925], [9.49925, 5.69955, 7.5994], [7.5994, 7.5994, -0.0], [7.5994, 9.49925, 1.89985], [9.49925, 7.5994, 1.89985], [9.49925, 9.49925, -0.0], [7.5994, 7.5994, 3.7997], [7.5994, 9.49925, 5.69955], [9.49925, 7.5994, 5.69955], [9.49925, 9.49925, 3.7997], [7.5994, 7.5994, 7.5994], [7.5994, 9.49925, 9.49925], [9.49925, 7.5994, 9.49925], [9.49925, 9.49925, 7.5994]]}}, {"cell": "grain with one Mo", "site": "in place of one Rh, 12 neighbours at 2.67 Å and the next at 3.81", "energy_from_the_grain_eV": 0.0, "k_mesh": [6, 6, 6], "energy_eV": -691402.6778827086, "stress_GPa": [[-0.5133, 0.0, -0.0], [0.0, -0.5133, -0.0], [-0.0, -0.0, -0.5133]], "total_site_moment_bohr_magnetons": 0.0, "start_made_by": "relaxation in the learned potential PET-OMat", "start_angstrom": {"symbols": ["Mo", "Rh", "Rh", "Rh", "Rh", "Rh", "Rh", "Rh", "Rh", "Rh", "Rh", "Rh", "Rh", "Rh", "Rh", "Rh", "Rh", "Rh", "Rh", "Rh", "Rh", "Rh", "Rh", "Rh", "Rh", "Rh", "Rh", "Rh", "Rh", "Rh", "Rh", "Rh", "Rh", "Rh", "Rh", "Rh", "Rh", "Rh", "Rh", "Rh", "Rh", "Rh", "Rh", "Rh", "Rh", "Rh", "Rh", "Rh", "Rh", "Rh", "Rh", "Rh", "Rh", "Rh", "Rh", "Rh", "Rh", "Rh", "Rh", "Rh", "Rh", "Rh", "Rh", "Rh", "Rh", "Rh", "Rh", "Rh", "Rh", "Rh", "Rh", "Rh", "Rh", "Rh", "Rh", "Rh", "Rh", "Rh", "Rh", "Rh", "Rh", "Rh", "Rh", "Rh", "Rh", "Rh", "Rh", "Rh", "Rh", "Rh", "Rh", "Rh", "Rh", "Rh", "Rh", "Rh", "Rh", "Rh", "Rh", "Rh", "Rh", "Rh", "Rh", "Rh", "Rh", "Rh", "Rh", "Rh"], "cell": [[11.3991, 0.0, 0.0], [0.0, 11.3991, 0.0], [0.0, 0.0, 11.3991]], "positions": [[0.001141, 0.002503, 0.005775], [0.001141, 1.890903, 1.894175], [1.889542, 0.002503, 1.894175], [1.889542, 1.890903, 0.005775], [0.001141, 0.002503, 3.811057], [0.001141, 1.90283, 5.705325], [1.901468, 0.002503, 5.705325], [1.901026, 1.902388, 3.803646], [0.001141, 0.002503, 7.599593], [0.001141, 1.890903, 9.516475], [1.889542, 0.002503, 9.516475], [1.901026, 1.902388, 7.607005], [0.001141, 3.807785, 0.005775], [0.001141, 5.702053, 1.906101], [1.901026, 3.800374, 1.90566], [1.901468, 5.702053, 0.005775], [0.001141, 3.8196, 3.822872], [0.001141, 5.702053, 5.705325], [1.905342, 3.800772, 5.705325], [1.905342, 5.702053, 3.804044], [0.001141, 3.8196, 7.587778], [0.001141, 5.702053, 9.504549], [1.901026, 3.800374, 9.504991], [1.905342, 5.702053, 7.606606], [0.001141, 7.596321, 0.005775], [0.001141, 9.513203, 1.894175], [1.901026, 7.603733, 1.90566], [1.889542, 9.513203, 0.005775], [0.001141, 7.584507, 3.822872], [0.001141, 9.501277, 5.705325], [1.905342, 7.603334, 5.705325], [1.901026, 9.501719, 3.803646], [0.001141, 7.584507, 7.587778], [0.001141, 9.513203, 9.516475], [1.901026, 7.603733, 9.504991], [1.901026, 9.501719, 7.607005], [3.806424, 0.002503, 0.005775], [3.799012, 1.902388, 1.90566], [5.700691, 0.002503, 1.906101], [5.700691, 1.90283, 0.005775], [3.818238, 0.002503, 3.822872], [3.79941, 1.906703, 5.705325], [5.700691, 0.002503, 5.705325], [5.700691, 1.906703, 3.804044], [3.818238, 0.002503, 7.587778], [3.799012, 1.902388, 9.504991], [5.700691, 0.002503, 9.504549], [5.700691, 1.906703, 7.606606], [3.818238, 3.8196, 0.005775], [3.79941, 5.702053, 1.909975], [5.700691, 3.800772, 1.909975], [5.700691, 5.702053, 0.005775], [3.799343, 3.800704, 3.803976], [3.802527, 5.702053, 5.705325], [5.700691, 3.803888, 5.705325], [5.700691, 5.702053, 3.80716], [3.799343, 3.800704, 7.606674], [3.79941, 5.702053, 9.500675], [5.700691, 3.800772, 9.500675], [5.700691, 5.702053, 7.60349], [3.818238, 7.584507, 0.005775], [3.799012, 9.501719, 1.90566], [5.700691, 7.603334, 1.909975], [5.700691, 9.501277, 0.005775], [3.799343, 7.603402, 3.803976], [3.79941, 9.497403, 5.705325], [5.700691, 7.600218, 5.705325], [5.700691, 9.497403, 3.804044], [3.799343, 7.603402, 7.606674], [3.799012, 9.501719, 9.504991], [5.700691, 7.603334, 9.500675], [5.700691, 9.497403, 7.606606], [7.594959, 0.002503, 0.005775], [7.602371, 1.902388, 1.90566], [9.511841, 0.002503, 1.894175], [9.511841, 1.890903, 0.005775], [7.583145, 0.002503, 3.822872], [7.601973, 1.906703, 5.705325], [9.499915, 0.002503, 5.705325], [9.500357, 1.902388, 3.803646], [7.583145, 0.002503, 7.587778], [7.602371, 1.902388, 9.504991], [9.511841, 0.002503, 9.516475], [9.500357, 1.902388, 7.607005], [7.583145, 3.8196, 0.005775], [7.601973, 5.702053, 1.909975], [9.500357, 3.800374, 1.90566], [9.499915, 5.702053, 0.005775], [7.60204, 3.800704, 3.803976], [7.598856, 5.702053, 5.705325], [9.496041, 3.800772, 5.705325], [9.496041, 5.702053, 3.804044], [7.60204, 3.800704, 7.606674], [7.601973, 5.702053, 9.500675], [9.500357, 3.800374, 9.504991], [9.496041, 5.702053, 7.606606], [7.583145, 7.584507, 0.005775], [7.602371, 9.501719, 1.90566], [9.500357, 7.603733, 1.90566], [9.511841, 9.513203, 0.005775], [7.60204, 7.603402, 3.803976], [7.601973, 9.497403, 5.705325], [9.496041, 7.603334, 5.705325], [9.500357, 9.501719, 3.803646], [7.60204, 7.603402, 7.606674], [7.602371, 9.501719, 9.504991], [9.500357, 7.603733, 9.504991], [9.500357, 9.501719, 7.607005]]}, "relaxed_by_dft_angstrom": {"symbols": ["Mo", "Rh", "Rh", "Rh", "Rh", "Rh", "Rh", "Rh", "Rh", "Rh", "Rh", "Rh", "Rh", "Rh", "Rh", "Rh", "Rh", "Rh", "Rh", "Rh", "Rh", "Rh", "Rh", "Rh", "Rh", "Rh", "Rh", "Rh", "Rh", "Rh", "Rh", "Rh", "Rh", "Rh", "Rh", "Rh", "Rh", "Rh", "Rh", "Rh", "Rh", "Rh", "Rh", "Rh", "Rh", "Rh", "Rh", "Rh", "Rh", "Rh", "Rh", "Rh", "Rh", "Rh", "Rh", "Rh", "Rh", "Rh", "Rh", "Rh", "Rh", "Rh", "Rh", "Rh", "Rh", "Rh", "Rh", "Rh", "Rh", "Rh", "Rh", "Rh", "Rh", "Rh", "Rh", "Rh", "Rh", "Rh", "Rh", "Rh", "Rh", "Rh", "Rh", "Rh", "Rh", "Rh", "Rh", "Rh", "Rh", "Rh", "Rh", "Rh", "Rh", "Rh", "Rh", "Rh", "Rh", "Rh", "Rh", "Rh", "Rh", "Rh", "Rh", "Rh", "Rh", "Rh", "Rh", "Rh"], "cell": [[11.3991, 0.0, 0.0], [0.0, 11.3991, 0.0], [0.0, 0.0, 11.3991]], "positions": [[0.001141, 0.002503, 0.005775], [0.001141, 1.890903, 1.894175], [1.889542, 0.002503, 1.894175], [1.889542, 1.890903, 0.005775], [0.001141, 0.002503, 3.811057], [0.001141, 1.90283, 5.705325], [1.901468, 0.002503, 5.705325], [1.901026, 1.902388, 3.803646], [0.001141, 0.002503, 7.599593], [0.001141, 1.890903, 9.516475], [1.889542, 0.002503, 9.516475], [1.901026, 1.902388, 7.607005], [0.001141, 3.807785, 0.005775], [0.001141, 5.702053, 1.906101], [1.901026, 3.800374, 1.90566], [1.901468, 5.702053, 0.005775], [0.001141, 3.8196, 3.822872], [0.001141, 5.702053, 5.705325], [1.905342, 3.800772, 5.705325], [1.905342, 5.702053, 3.804044], [0.001141, 3.8196, 7.587778], [0.001141, 5.702053, 9.504549], [1.901026, 3.800374, 9.504991], [1.905342, 5.702053, 7.606606], [0.001141, 7.596321, 0.005775], [0.001141, 9.513203, 1.894175], [1.901026, 7.603733, 1.90566], [1.889542, 9.513203, 0.005775], [0.001141, 7.584507, 3.822872], [0.001141, 9.501277, 5.705325], [1.905342, 7.603334, 5.705325], [1.901026, 9.501719, 3.803646], [0.001141, 7.584507, 7.587778], [0.001141, 9.513203, 9.516475], [1.901026, 7.603733, 9.504991], [1.901026, 9.501719, 7.607005], [3.806424, 0.002503, 0.005775], [3.799012, 1.902388, 1.90566], [5.700691, 0.002503, 1.906101], [5.700691, 1.90283, 0.005775], [3.818238, 0.002503, 3.822872], [3.79941, 1.906703, 5.705325], [5.700691, 0.002503, 5.705325], [5.700691, 1.906703, 3.804044], [3.818238, 0.002503, 7.587778], [3.799012, 1.902388, 9.504991], [5.700691, 0.002503, 9.504549], [5.700691, 1.906703, 7.606606], [3.818238, 3.8196, 0.005775], [3.79941, 5.702053, 1.909975], [5.700691, 3.800772, 1.909975], [5.700691, 5.702053, 0.005775], [3.799342, 3.800704, 3.803976], [3.802526, 5.702053, 5.705325], [5.700691, 3.803888, 5.705325], [5.700691, 5.702053, 3.80716], [3.799342, 3.800704, 7.606674], [3.79941, 5.702053, 9.500675], [5.700691, 3.800772, 9.500675], [5.700691, 5.702053, 7.60349], [3.818238, 7.584507, 0.005775], [3.799012, 9.501719, 1.90566], [5.700691, 7.603334, 1.909975], [5.700691, 9.501277, 0.005775], [3.799342, 7.603402, 3.803976], [3.79941, 9.497403, 5.705325], [5.700691, 7.600218, 5.705325], [5.700691, 9.497403, 3.804044], [3.799342, 7.603402, 7.606674], [3.799012, 9.501719, 9.504991], [5.700691, 7.603334, 9.500675], [5.700691, 9.497403, 7.606606], [7.594959, 0.002503, 0.005775], [7.602371, 1.902388, 1.90566], [9.511841, 0.002503, 1.894175], [9.511841, 1.890903, 0.005775], [7.583145, 0.002503, 3.822872], [7.601972, 1.906703, 5.705325], [9.499915, 0.002503, 5.705325], [9.500357, 1.902388, 3.803646], [7.583145, 0.002503, 7.587778], [7.602371, 1.902388, 9.504991], [9.511841, 0.002503, 9.516475], [9.500357, 1.902388, 7.607005], [7.583145, 3.8196, 0.005775], [7.601972, 5.702053, 1.909975], [9.500357, 3.800374, 1.90566], [9.499915, 5.702053, 0.005775], [7.60204, 3.800704, 3.803976], [7.598856, 5.702053, 5.705325], [9.496041, 3.800772, 5.705325], [9.496041, 5.702053, 3.804044], [7.60204, 3.800704, 7.606674], [7.601972, 5.702053, 9.500675], [9.500357, 3.800374, 9.504991], [9.496041, 5.702053, 7.606606], [7.583145, 7.584507, 0.005775], [7.602371, 9.501719, 1.90566], [9.500357, 7.603733, 1.90566], [9.511841, 9.513203, 0.005775], [7.60204, 7.603402, 3.803976], [7.601972, 9.497403, 5.705325], [9.496041, 7.603334, 5.705325], [9.500357, 9.501719, 3.803646], [7.60204, 7.603402, 7.606674], [7.602371, 9.501719, 9.504991], [9.500357, 7.603733, 9.504991], [9.500357, 9.501719, 7.607005]]}}, {"cell": "clean Σ5(210) tilt boundary", "k_mesh": [4, 4, 2], "energy_eV": -564531.9694971903, "stress_GPa": [[2.7026, -0.0021, 0.0071], [-0.0021, 3.1722, 0.1587], [0.0071, 0.1587, -0.5658]], "total_site_moment_bohr_magnetons": 0.0, "start_made_by": "relaxation in the learned potential PET-OMat", "start_angstrom": {"symbols": ["Rh", "Rh", "Rh", "Rh", "Rh", "Rh", "Rh", "Rh", "Rh", "Rh", "Rh", "Rh", "Rh", "Rh", "Rh", "Rh", "Rh", "Rh", "Rh", "Rh", "Rh", "Rh", "Rh", "Rh", "Rh", "Rh", "Rh", "Rh", "Rh", "Rh", "Rh", "Rh", "Rh", "Rh", "Rh", "Rh", "Rh", "Rh", "Rh", "Rh", "Rh", "Rh", "Rh", "Rh", "Rh", "Rh", "Rh", "Rh", "Rh", "Rh", "Rh", "Rh", "Rh", "Rh", "Rh", "Rh", "Rh", "Rh", "Rh", "Rh", "Rh", "Rh", "Rh", "Rh", "Rh", "Rh", "Rh", "Rh", "Rh", "Rh", "Rh", "Rh", "Rh", "Rh", "Rh", "Rh", "Rh", "Rh", "Rh", "Rh", "Rh", "Rh", "Rh", "Rh", "Rh", "Rh", "Rh", "Rh"], "cell": [[7.5994, 0.0, 0.0], [0.0, 8.496387, -0.0], [1.89985, 0.849639, 19.427952]], "positions": [[7.596911, 0.836506, 15.005157], [1.896369, 2.531126, 16.192965], [7.596736, 4.255372, 16.850908], [7.596202, 1.684321, 17.705224], [1.896916, 3.423591, 18.623136], [9.496201, 0.852896, 19.439225], [1.896686, 1.680757, 0.827361], [3.796801, 3.420027, 1.745274], [3.796267, 0.848975, 2.59959], [1.897233, 2.573221, 3.257532], [1.896242, 8.516035, 4.44534], [1.897138, 2.530826, 13.818688], [3.796963, 4.25387, 13.189652], [7.596602, 1.695828, 12.287103], [1.897002, 3.428411, 11.379844], [1.896753, 0.853775, 10.612865], [7.596351, 2.552174, 9.725249], [1.896849, 4.250572, 8.837632], [1.896601, 1.675936, 8.070653], [3.7964, 3.408519, 7.163394], [7.59604, 0.850477, 6.260846], [1.896464, 2.573521, 5.631809], [1.897361, 5.0847, 15.005157], [3.796219, 6.77932, 16.192965], [1.897186, 8.503566, 16.850908], [1.896652, 5.932514, 17.705224], [3.796766, 7.671784, 18.623136], [3.796651, 5.10109, 19.439225], [3.796536, 5.928951, 0.827361], [5.696651, 7.668221, 1.745274], [5.696117, 5.097169, 2.59959], [3.797083, 6.821415, 3.257532], [3.796092, 4.267841, 4.44534], [3.796988, 6.77902, 13.818688], [5.696813, 8.502064, 13.189652], [1.897052, 5.944022, 12.287103], [3.796852, 7.676605, 11.379844], [3.796603, 5.101969, 10.612865], [1.896801, 6.800368, 9.725249], [3.796699, 8.498766, 8.837632], [3.796451, 5.92413, 8.070653], [5.69625, 7.656713, 7.163394], [1.89649, 5.098671, 6.260846], [3.796314, 6.821715, 5.631809], [3.797211, 0.836506, 15.005157], [5.696069, 2.531126, 16.192965], [3.797036, 4.255372, 16.850908], [3.796502, 1.684321, 17.705224], [5.696616, 3.423591, 18.623136], [5.696501, 0.852896, 19.439225], [5.696386, 1.680757, 0.827361], [7.596501, 3.420027, 1.745274], [7.595967, 0.848975, 2.59959], [5.696933, 2.573221, 3.257532], [5.695942, 8.516035, 4.44534], [5.696838, 2.530826, 13.818688], [7.596663, 4.25387, 13.189652], [3.796902, 1.695828, 12.287103], [5.696702, 3.428411, 11.379844], [5.696453, 0.853775, 10.612865], [3.796651, 2.552174, 9.725249], [5.696549, 4.250572, 8.837632], [5.696301, 1.675936, 8.070653], [7.5961, 3.408519, 7.163394], [3.79634, 0.850477, 6.260846], [5.696164, 2.573521, 5.631809], [5.697061, 5.0847, 15.005157], [7.595919, 6.77932, 16.192965], [5.696886, 8.503566, 16.850908], [5.696352, 5.932514, 17.705224], [7.596466, 7.671784, 18.623136], [7.596351, 5.10109, 19.439225], [7.596236, 5.928951, 0.827361], [1.896951, 7.668221, 1.745274], [1.896417, 5.097169, 2.59959], [7.596783, 6.821415, 3.257532], [7.595792, 4.267841, 4.44534], [7.596688, 6.77902, 13.818688], [1.897113, 8.502064, 13.189652], [5.696752, 5.944022, 12.287103], [7.596552, 7.676605, 11.379844], [7.596303, 5.101969, 10.612865], [5.696501, 6.800368, 9.725249], [7.596399, 8.498766, 8.837632], [7.596151, 5.92413, 8.070653], [1.89655, 7.656713, 7.163394], [5.69619, 5.098671, 6.260846], [7.596014, 6.821715, 5.631809]]}, "relaxed_by_dft_angstrom": {"symbols": ["Rh", "Rh", "Rh", "Rh", "Rh", "Rh", "Rh", "Rh", "Rh", "Rh", "Rh", "Rh", "Rh", "Rh", "Rh", "Rh", "Rh", "Rh", "Rh", "Rh", "Rh", "Rh", "Rh", "Rh", "Rh", "Rh", "Rh", "Rh", "Rh", "Rh", "Rh", "Rh", "Rh", "Rh", "Rh", "Rh", "Rh", "Rh", "Rh", "Rh", "Rh", "Rh", "Rh", "Rh", "Rh", "Rh", "Rh", "Rh", "Rh", "Rh", "Rh", "Rh", "Rh", "Rh", "Rh", "Rh", "Rh", "Rh", "Rh", "Rh", "Rh", "Rh", "Rh", "Rh", "Rh", "Rh", "Rh", "Rh", "Rh", "Rh", "Rh", "Rh", "Rh", "Rh", "Rh", "Rh", "Rh", "Rh", "Rh", "Rh", "Rh", "Rh", "Rh", "Rh", "Rh", "Rh", "Rh", "Rh"], "cell": [[7.5994, 0.0, 0.0], [0.0, 8.496387, 0.0], [1.89985, 0.849639, 19.427952]], "positions": [[7.595962, 0.841296, 15.005958], [1.896758, 2.525566, 16.189626], [7.596158, 4.248913, 16.848943], [7.596286, 1.689015, 17.716174], [1.896842, 3.413995, 18.619415], [9.496201, 0.852897, 19.439225], [1.896761, 1.690352, 0.831082], [3.796716, 3.415333, 1.734323], [3.796845, 0.855435, 2.601555], [1.896845, 2.578782, 3.260871], [1.89719, 8.511245, 4.444539], [1.896626, 2.529513, 13.820144], [3.796508, 4.249525, 13.188499], [7.596105, 1.703137, 12.272318], [1.896562, 3.425291, 11.381947], [1.896592, 0.853884, 10.609467], [7.596351, 2.552174, 9.725249], [1.89701, 4.250464, 8.84103], [1.89704, 1.679057, 8.068551], [3.796898, 3.40121, 7.178179], [7.596494, 0.854823, 6.261998], [1.896976, 2.574835, 5.630353], [1.896412, 5.08949, 15.005958], [3.796608, 6.773759, 16.189626], [1.896608, 8.497106, 16.848943], [1.896736, 5.937208, 17.716174], [3.796692, 7.662189, 18.619415], [3.796651, 5.10109, 19.439225], [3.796611, 5.938546, 0.831082], [5.696566, 7.663527, 1.734323], [5.696695, 5.103628, 2.601555], [3.796695, 6.826975, 3.260871], [3.79704, 4.263051, 4.444539], [3.796476, 6.777706, 13.820144], [5.696358, 8.497718, 13.188499], [1.896555, 5.951331, 12.272318], [3.796412, 7.673484, 11.381947], [3.796442, 5.102077, 10.609467], [1.896801, 6.800367, 9.725249], [3.79686, 8.498657, 8.84103], [3.79689, 5.92725, 8.068551], [5.696748, 7.649404, 7.178179], [1.896944, 5.103017, 6.261998], [3.796826, 6.823028, 5.630353], [3.796262, 0.841296, 15.005958], [5.696458, 2.525566, 16.189626], [3.796458, 4.248913, 16.848943], [3.796586, 1.689015, 17.716174], [5.696542, 3.413995, 18.619415], [5.696501, 0.852897, 19.439225], [5.696461, 1.690352, 0.831082], [7.596416, 3.415333, 1.734323], [7.596545, 0.855435, 2.601555], [5.696545, 2.578782, 3.260871], [5.69689, 8.511245, 4.444539], [5.696326, 2.529513, 13.820144], [7.596208, 4.249525, 13.188499], [3.796405, 1.703137, 12.272318], [5.696262, 3.425291, 11.381947], [5.696292, 0.853884, 10.609467], [3.796651, 2.552174, 9.725249], [5.69671, 4.250464, 8.84103], [5.69674, 1.679057, 8.068551], [7.596598, 3.40121, 7.178179], [3.796794, 0.854823, 6.261998], [5.696676, 2.574835, 5.630353], [5.696112, 5.08949, 15.005958], [7.596308, 6.773759, 16.189626], [5.696308, 8.497106, 16.848943], [5.696436, 5.937208, 17.716174], [7.596392, 7.662189, 18.619415], [7.596351, 5.10109, 19.439225], [7.596311, 5.938546, 0.831082], [1.896866, 7.663527, 1.734323], [1.896995, 5.103628, 2.601555], [7.596395, 6.826975, 3.260871], [7.59674, 4.263051, 4.444539], [7.596176, 6.777706, 13.820144], [1.896658, 8.497718, 13.188499], [5.696255, 5.951331, 12.272318], [7.596112, 7.673484, 11.381947], [7.596142, 5.102077, 10.609467], [5.696501, 6.800367, 9.725249], [7.59656, 8.498657, 8.84103], [7.59659, 5.92725, 8.068551], [1.897048, 7.649404, 7.178179], [5.696644, 5.103017, 6.261998], [7.596526, 6.823028, 5.630353]]}}, {"cell": "Σ5(210) tilt boundary with one Mo", "site": "in place of one Rh, 0.0 Å from site 1, with like sites only 2.37 Å apart, 10 neighbours at 2.34–2.83 Å and the next at 3.65", "energy_from_the_grain_eV": -0.11, "k_mesh": [4, 4, 2], "energy_eV": -563085.4308572762, "stress_GPa": [[2.3278, -0.0019, 0.0026], [-0.0019, 2.7601, 0.1411], [0.0026, 0.1411, -0.579]], "total_site_moment_bohr_magnetons": 0.0, "start_made_by": "relaxation in the learned potential PET-OMat", "start_angstrom": {"symbols": ["Rh", "Rh", "Rh", "Rh", "Rh", "Rh", "Rh", "Rh", "Rh", "Rh", "Rh", "Rh", "Rh", "Rh", "Rh", "Rh", "Rh", "Rh", "Rh", "Rh", "Rh", "Rh", "Rh", "Rh", "Rh", "Rh", "Rh", "Rh", "Rh", "Rh", "Rh", "Rh", "Rh", "Rh", "Rh", "Rh", "Rh", "Rh", "Rh", "Rh", "Rh", "Rh", "Rh", "Rh", "Rh", "Rh", "Rh", "Rh", "Rh", "Rh", "Rh", "Rh", "Rh", "Rh", "Rh", "Rh", "Rh", "Rh", "Rh", "Rh", "Rh", "Rh", "Rh", "Rh", "Rh", "Rh", "Rh", "Rh", "Rh", "Rh", "Rh", "Rh", "Rh", "Rh", "Rh", "Mo", "Rh", "Rh", "Rh", "Rh", "Rh", "Rh", "Rh", "Rh", "Rh", "Rh", "Rh", "Rh"], "cell": [[7.5994, 0.0, 0.0], [0.0, 8.496387, 0.0], [1.89985, 0.849639, 19.427952]], "positions": [[7.599235, 0.844628, 15.009463], [1.897707, 2.518327, 16.199923], [7.593432, 4.250865, 16.84887], [7.597291, 1.686165, 17.72511], [1.898159, 3.418811, 18.627558], [9.497299, 0.858871, 19.448128], [1.897358, 1.689092, 0.837423], [3.797711, 3.372952, 1.712972], [3.797925, 0.852838, 2.590883], [1.897222, 2.577001, 3.263074], [1.908405, 8.530707, 4.431512], [1.895408, 2.535068, 13.826108], [3.794954, 4.253019, 13.195163], [7.595979, 1.706548, 12.276349], [1.896001, 3.429223, 11.386911], [1.896337, 0.857854, 10.613687], [7.595283, 2.555135, 9.72878], [1.896863, 4.255631, 8.844889], [1.893444, 1.683912, 8.071295], [3.796498, 3.405702, 7.1874], [7.595911, 0.864418, 6.268306], [1.902162, 2.585615, 5.637386], [1.895051, 5.088276, 15.018369], [3.800748, 6.777725, 16.192332], [1.8979, 8.494275, 16.865505], [1.897869, 5.926741, 17.696092], [3.800511, 7.659257, 18.628747], [3.79964, 5.104996, 19.440934], [3.797468, 5.937712, 0.845894], [5.718406, 7.648753, 1.780636], [5.711139, 5.115392, 2.637086], [3.79722, 6.822104, 3.278507], [3.797203, 4.253615, 4.449423], [3.796178, 6.780072, 13.824637], [5.695863, 8.502107, 13.194615], [1.896663, 5.954913, 12.278301], [3.795318, 7.677922, 11.390596], [3.795159, 5.106373, 10.615099], [1.896472, 6.804769, 9.730944], [3.796181, 8.506158, 8.856746], [3.795792, 5.93254, 8.074236], [5.686844, 7.654717, 7.190677], [1.899008, 5.11206, 6.267532], [3.795976, 6.829951, 5.64021], [3.791518, 0.844184, 15.01031], [5.697857, 2.520849, 16.189743], [3.801684, 4.250985, 16.849244], [3.7981, 1.686359, 17.724684], [5.697499, 3.418708, 18.613026], [5.697581, 0.867924, 19.399847], [5.697853, 1.689278, 0.837439], [7.597613, 3.435447, 1.732725], [7.596992, 0.840871, 2.626603], [5.697671, 2.577364, 3.263076], [5.684915, 8.530372, 4.430971], [5.695603, 2.535082, 13.821716], [7.596173, 4.254947, 13.185533], [3.795313, 1.707146, 12.27693], [5.694634, 3.43003, 11.385736], [5.694741, 0.858083, 10.614254], [3.795422, 2.558021, 9.731342], [5.695076, 4.255791, 8.84456], [5.698208, 1.684105, 8.071463], [7.596107, 3.412168, 7.179218], [3.795893, 0.862824, 6.288717], [5.689851, 2.585183, 5.637538], [5.696533, 5.090513, 15.008257], [7.594368, 6.776977, 16.191534], [5.697603, 8.496284, 16.843847], [5.697855, 5.944169, 17.727784], [7.594406, 7.658832, 18.628069], [7.595609, 5.104886, 19.440676], [7.597389, 5.944652, 0.850474], [1.877341, 7.648783, 1.781796], [1.88448, 5.115508, 2.637653], [7.596228, 6.815022, 3.276815], [7.595965, 4.255641, 4.43571], [7.594429, 6.781417, 13.823356], [1.895556, 8.501974, 13.193268], [5.694891, 5.955432, 12.2764], [7.595065, 7.678756, 11.386227], [7.595448, 5.107407, 10.611974], [5.694671, 6.804779, 9.730447], [7.595352, 8.50172, 8.841652], [7.595677, 5.927965, 8.08517], [1.905725, 7.654357, 7.191432], [5.693798, 5.112072, 6.266999], [7.595523, 6.841755, 5.614471]]}, "relaxed_by_dft_angstrom": {"symbols": ["Rh", "Rh", "Rh", "Rh", "Rh", "Rh", "Rh", "Rh", "Rh", "Rh", "Rh", "Rh", "Rh", "Rh", "Rh", "Rh", "Rh", "Rh", "Rh", "Rh", "Rh", "Rh", "Rh", "Rh", "Rh", "Rh", "Rh", "Rh", "Rh", "Rh", "Rh", "Rh", "Rh", "Rh", "Rh", "Rh", "Rh", "Rh", "Rh", "Rh", "Rh", "Rh", "Rh", "Rh", "Rh", "Rh", "Rh", "Rh", "Rh", "Rh", "Rh", "Rh", "Rh", "Rh", "Rh", "Rh", "Rh", "Rh", "Rh", "Rh", "Rh", "Rh", "Rh", "Rh", "Rh", "Rh", "Rh", "Rh", "Rh", "Rh", "Rh", "Rh", "Rh", "Rh", "Rh", "Mo", "Rh", "Rh", "Rh", "Rh", "Rh", "Rh", "Rh", "Rh", "Rh", "Rh", "Rh", "Rh"], "cell": [[7.5994, 0.0, 0.0], [0.0, 8.496387, 0.0], [1.89985, 0.849639, 19.427952]], "positions": [[7.603163, 0.84347, 15.007222], [1.897379, 2.520627, 16.200476], [7.592215, 4.250756, 16.85125], [7.600508, 1.685601, 17.723555], [1.897358, 3.423227, 18.626003], [9.496658, 0.854851, 19.454781], [1.893375, 1.687574, 0.83616], [3.797092, 3.37967, 1.723239], [3.797237, 0.848105, 2.582585], [1.89919, 2.580313, 3.260889], [1.915317, 8.536084, 4.433414], [1.895837, 2.534417, 13.825979], [3.795794, 4.252282, 13.19518], [7.595204, 1.704412, 12.279333], [1.896373, 3.42785, 11.386529], [1.896392, 0.856223, 10.613902], [7.595832, 2.55407, 9.728773], [1.896253, 4.253146, 8.842275], [1.894613, 1.681397, 8.075118], [3.796337, 3.405265, 7.187494], [7.596016, 0.863934, 6.273408], [1.905711, 2.580585, 5.638777], [1.89548, 5.087018, 15.016654], [3.799889, 6.777747, 16.19356], [1.896847, 8.493852, 16.862208], [1.89736, 5.930675, 17.695676], [3.799918, 7.660347, 18.631261], [3.798358, 5.103738, 19.442828], [3.796986, 5.940122, 0.848913], [5.716877, 7.655646, 1.781818], [5.711003, 5.114958, 2.635213], [3.797492, 6.829972, 3.279544], [3.796903, 4.26237, 4.448677], [3.796688, 6.779936, 13.826038], [5.695358, 8.502343, 13.196189], [1.896375, 5.953396, 12.280553], [3.796204, 7.67693, 11.391131], [3.795394, 5.105805, 10.616752], [1.897204, 6.804652, 9.729704], [3.796486, 8.502574, 8.854721], [3.796256, 5.928447, 8.077336], [5.686559, 7.656799, 7.180875], [1.895076, 5.110605, 6.262473], [3.79627, 6.816961, 5.641886], [3.789223, 0.844119, 15.010825], [5.697023, 2.520594, 16.192077], [3.8013, 4.251104, 16.850387], [3.79308, 1.685586, 17.723667], [5.696787, 3.421936, 18.615853], [5.69695, 0.867461, 19.396368], [5.70066, 1.687842, 0.835986], [7.596857, 3.444097, 1.733863], [7.596646, 0.843356, 2.641576], [5.695048, 2.580146, 3.260909], [5.678592, 8.53597, 4.433157], [5.695678, 2.535058, 13.82497], [7.596284, 4.254604, 13.1884], [3.796514, 1.705402, 12.279765], [5.695726, 3.429271, 11.385428], [5.695597, 0.856612, 10.614446], [3.796265, 2.557141, 9.733824], [5.696561, 4.253288, 8.842504], [5.698179, 1.681332, 8.075011], [7.596127, 3.41397, 7.172591], [3.796702, 0.860755, 6.283569], [5.687059, 2.580901, 5.638631], [5.696904, 5.08943, 15.004268], [7.594104, 6.776188, 16.193189], [5.697255, 8.495053, 16.842715], [5.696705, 5.944294, 17.729106], [7.593765, 7.660334, 18.630546], [7.595455, 5.103842, 19.442762], [7.596655, 5.942291, 0.849226], [1.877459, 7.655945, 1.782636], [1.8833, 5.11512, 2.635332], [7.596764, 6.819201, 3.267125], [7.596685, 4.257745, 4.436664], [7.594689, 6.782566, 13.824476], [1.89684, 8.501298, 13.192525], [5.695598, 5.953681, 12.279109], [7.595587, 7.677529, 11.385559], [7.596343, 5.105642, 10.613948], [5.695174, 6.804177, 9.728996], [7.595826, 8.497852, 8.840814], [7.596266, 5.923991, 8.086303], [1.906178, 7.656929, 7.180841], [5.697916, 5.110916, 6.261916], [7.596243, 6.844112, 5.604782]]}}, {"cell": "Σ5(210) tilt boundary with one Mo", "site": "in place of one Rh, 0.1 Å from site 4, 12 neighbours at 2.55–2.76 Å and the next at 3.67", "energy_from_the_grain_eV": -0.098, "k_mesh": [4, 4, 2], "energy_eV": -563085.4187338464, "stress_GPa": [[2.3695, -0.0013, 0.0024], [-0.0013, 2.6759, 0.1302], [0.0024, 0.1302, -0.7367]], "total_site_moment_bohr_magnetons": 0.0, "start_made_by": "relaxation in the learned potential PET-OMat", "start_angstrom": {"symbols": ["Rh", "Rh", "Rh", "Rh", "Rh", "Rh", "Rh", "Rh", "Rh", "Rh", "Rh", "Rh", "Rh", "Rh", "Rh", "Rh", "Rh", "Rh", "Rh", "Rh", "Rh", "Rh", "Rh", "Rh", "Rh", "Rh", "Rh", "Rh", "Rh", "Rh", "Rh", "Rh", "Rh", "Rh", "Rh", "Rh", "Rh", "Rh", "Rh", "Rh", "Rh", "Rh", "Rh", "Rh", "Rh", "Rh", "Rh", "Rh", "Rh", "Rh", "Rh", "Rh", "Rh", "Rh", "Rh", "Rh", "Rh", "Rh", "Rh", "Rh", "Rh", "Rh", "Rh", "Rh", "Rh", "Rh", "Rh", "Rh", "Rh", "Rh", "Rh", "Rh", "Rh", "Mo", "Rh", "Rh", "Rh", "Rh", "Rh", "Rh", "Rh", "Rh", "Rh", "Rh", "Rh", "Rh", "Rh", "Rh"], "cell": [[7.5994, 0.0, 0.0], [0.0, 8.496387, 0.0], [1.89985, 0.849639, 19.427952]], "positions": [[7.596086, 0.847923, 15.005693], [1.898704, 2.548962, 16.193959], [7.597898, 4.272341, 16.844479], [7.597555, 1.72183, 17.708158], [1.903923, 3.438456, 18.626593], [9.499606, 0.872553, 19.443778], [1.898009, 1.678828, 0.846324], [3.784495, 3.434529, 1.739127], [3.794082, 0.859552, 2.591365], [1.897857, 2.564148, 3.275299], [1.896982, 8.510424, 4.433419], [1.895129, 2.514465, 13.824311], [3.795819, 4.235746, 13.195163], [7.595692, 1.689401, 12.278418], [1.894714, 3.40946, 11.388555], [1.895986, 0.838845, 10.615817], [7.594744, 2.537042, 9.731763], [1.895746, 4.234991, 8.847961], [1.895756, 1.66421, 8.073363], [3.799396, 3.387773, 7.185402], [7.599462, 0.843876, 6.268732], [1.895828, 2.573632, 5.63902], [1.893142, 5.092818, 15.004214], [3.798555, 6.809891, 16.180939], [1.897975, 8.517135, 16.851809], [1.898026, 5.965313, 17.720795], [3.797985, 7.696253, 18.644256], [3.798317, 5.142395, 19.429139], [3.779727, 5.975361, 0.842217], [5.697894, 7.686992, 1.737869], [5.69852, 5.122335, 2.563046], [3.816347, 6.846828, 3.269706], [3.797573, 4.269968, 4.443048], [3.794544, 6.754649, 13.820805], [5.694738, 8.485555, 13.197741], [1.894133, 5.937009, 12.276571], [3.794936, 7.657685, 11.394848], [3.795091, 5.086051, 10.617386], [1.895655, 6.785309, 9.735021], [3.795787, 8.484548, 8.848763], [3.797117, 5.911604, 8.081116], [5.695886, 7.638866, 7.184964], [1.895667, 5.093637, 6.26879], [3.792979, 6.806736, 5.647138], [3.795578, 0.85024, 15.014171], [5.697389, 2.550381, 16.193802], [3.797768, 4.277384, 16.851491], [3.798213, 1.711998, 17.723433], [5.692528, 3.438414, 18.627166], [5.696562, 0.87252, 19.443883], [5.69776, 1.718058, 0.848809], [7.61173, 3.434232, 1.738228], [7.602289, 0.859499, 2.591493], [5.698037, 2.656673, 3.269207], [5.696727, 8.52463, 4.449935], [5.695116, 2.513234, 13.824292], [7.594599, 4.237494, 13.195284], [3.794969, 1.690191, 12.278766], [5.695285, 3.410171, 11.389402], [5.694198, 0.837827, 10.620592], [3.795273, 2.537205, 9.731953], [5.695371, 4.235318, 8.849011], [5.695318, 1.665914, 8.080779], [7.5924, 3.388028, 7.184911], [3.79178, 0.843904, 6.267599], [5.695194, 2.542918, 5.63328], [5.698275, 5.093235, 15.006182], [7.597836, 6.801207, 16.192538], [5.697846, 8.517615, 16.851119], [5.698403, 5.965195, 17.720928], [7.597532, 7.682202, 18.625657], [7.598001, 5.099701, 19.424148], [7.616119, 5.975686, 0.842497], [1.897801, 7.682902, 1.810793], [1.897742, 5.128918, 2.600194], [7.578835, 6.84691, 3.269702], [7.595475, 4.270203, 4.442783], [7.595455, 6.761343, 13.823566], [1.896048, 8.486215, 13.197568], [5.696859, 5.937343, 12.277448], [7.594744, 7.659321, 11.389408], [7.594861, 5.086246, 10.616727], [5.694539, 6.78726, 9.733333], [7.595149, 8.484426, 8.849084], [7.593734, 5.911423, 8.080842], [1.896296, 7.631538, 7.193071], [5.695807, 5.08943, 6.268074], [7.597926, 6.806959, 5.646986]]}, "relaxed_by_dft_angstrom": {"symbols": ["Rh", "Rh", "Rh", "Rh", "Rh", "Rh", "Rh", "Rh", "Rh", "Rh", "Rh", "Rh", "Rh", "Rh", "Rh", "Rh", "Rh", "Rh", "Rh", "Rh", "Rh", "Rh", "Rh", "Rh", "Rh", "Rh", "Rh", "Rh", "Rh", "Rh", "Rh", "Rh", "Rh", "Rh", "Rh", "Rh", "Rh", "Rh", "Rh", "Rh", "Rh", "Rh", "Rh", "Rh", "Rh", "Rh", "Rh", "Rh", "Rh", "Rh", "Rh", "Rh", "Rh", "Rh", "Rh", "Rh", "Rh", "Rh", "Rh", "Rh", "Rh", "Rh", "Rh", "Rh", "Rh", "Rh", "Rh", "Rh", "Rh", "Rh", "Rh", "Rh", "Rh", "Mo", "Rh", "Rh", "Rh", "Rh", "Rh", "Rh", "Rh", "Rh", "Rh", "Rh", "Rh", "Rh", "Rh", "Rh"], "cell": [[7.5994, 0.0, 0.0], [0.0, 8.496387, 0.0], [1.89985, 0.849639, 19.427952]], "positions": [[7.595951, 0.849676, 14.999924], [1.898834, 2.552801, 16.19599], [7.596689, 4.274114, 16.83983], [7.596838, 1.725311, 17.704127], [1.907061, 3.443334, 18.626542], [9.496735, 0.876772, 19.448389], [1.897514, 1.683952, 0.844525], [3.781574, 3.44025, 1.741253], [3.797481, 0.857977, 2.595027], [1.897491, 2.563684, 3.273113], [1.897159, 8.509782, 4.452487], [1.89579, 2.510049, 13.824919], [3.795168, 4.231665, 13.196139], [7.596011, 1.686505, 12.279644], [1.895929, 3.406028, 11.388729], [1.896404, 0.835119, 10.617927], [7.595741, 2.535447, 9.730176], [1.896212, 4.231732, 8.848027], [1.896404, 1.659913, 8.076635], [3.797013, 3.388429, 7.179147], [7.596688, 0.841399, 6.271388], [1.896121, 2.5633, 5.636016], [1.891327, 5.09067, 15.004911], [3.796958, 6.818065, 16.178516], [1.89634, 8.520094, 16.85502], [1.897708, 5.968526, 17.717158], [3.797454, 7.702321, 18.649954], [3.797451, 5.146327, 19.431762], [3.782055, 5.976313, 0.836502], [5.697285, 7.694392, 1.7345], [5.697287, 5.125138, 2.563978], [3.814613, 6.845205, 3.268232], [3.796804, 4.274493, 4.440687], [3.795164, 6.749022, 13.820327], [5.693415, 8.482241, 13.196899], [1.894258, 5.933494, 12.278753], [3.796302, 7.654574, 11.394975], [3.795983, 5.083064, 10.619606], [1.896643, 6.784102, 9.732469], [3.796617, 8.480705, 8.848909], [3.798561, 5.906205, 8.082121], [5.696002, 7.638997, 7.180773], [1.896471, 5.091619, 6.269867], [3.791022, 6.805731, 5.649118], [3.796108, 0.855749, 15.015169], [5.696365, 2.552891, 16.195654], [3.797371, 4.281194, 16.853615], [3.79747, 1.711762, 17.728298], [5.687733, 3.443592, 18.626453], [5.697288, 0.876633, 19.448509], [5.697105, 1.725463, 0.845155], [7.612893, 3.440121, 1.741028], [7.596795, 0.857663, 2.59459], [5.697404, 2.660616, 3.267951], [5.697174, 8.522598, 4.436879], [5.695068, 2.51002, 13.824967], [7.596173, 4.234893, 13.195179], [3.795031, 1.687256, 12.280466], [5.695613, 3.405757, 11.389177], [5.695019, 0.835052, 10.620662], [3.795921, 2.535807, 9.729925], [5.695993, 4.231674, 8.846264], [5.695872, 1.662282, 8.079429], [7.595074, 3.388669, 7.178841], [3.795766, 0.841213, 6.271188], [5.696102, 2.543889, 5.632456], [5.701273, 5.091288, 15.003269], [7.597616, 6.807291, 16.193201], [5.698058, 8.519983, 16.854931], [5.696711, 5.968874, 17.716756], [7.597018, 7.683564, 18.62714], [7.596884, 5.099652, 19.423837], [7.612259, 5.976419, 0.836478], [1.897665, 7.690817, 1.81442], [1.89744, 5.131846, 2.601638], [7.580045, 6.844725, 3.268134], [7.597007, 4.274515, 4.441031], [7.595735, 6.758043, 13.823877], [1.898377, 8.481798, 13.19735], [5.697337, 5.932407, 12.281103], [7.595088, 7.65667, 11.390083], [7.595255, 5.083222, 10.617245], [5.695301, 6.785827, 9.733014], [7.595238, 8.480579, 8.849746], [7.593514, 5.905681, 8.081722], [1.896518, 7.636588, 7.186413], [5.69618, 5.0877, 6.26972], [7.601045, 6.806613, 5.649064]]}}, {"cell": "Σ5(210) tilt boundary with one Mo", "site": "in place of one Rh, 0.0 Å from site 1, with like sites only 2.37 Å apart, 10 neighbours at 2.33–2.84 Å and the next at 3.63", "energy_from_the_grain_eV": -0.048, "k_mesh": [4, 4, 2], "energy_eV": -563085.3683909299, "stress_GPa": [[2.3171, -0.0018, 0.0043], [-0.0018, 2.811, 0.1736], [0.0043, 0.1736, -0.6144]], "total_site_moment_bohr_magnetons": 0.0, "start_made_by": "relaxation in the learned potential PET-OMat", "start_angstrom": {"symbols": ["Rh", "Rh", "Rh", "Rh", "Rh", "Rh", "Rh", "Rh", "Rh", "Rh", "Rh", "Rh", "Rh", "Rh", "Rh", "Rh", "Rh", "Rh", "Rh", "Rh", "Rh", "Rh", "Rh", "Rh", "Rh", "Rh", "Rh", "Rh", "Rh", "Rh", "Rh", "Rh", "Rh", "Rh", "Rh", "Rh", "Rh", "Rh", "Rh", "Rh", "Rh", "Rh", "Rh", "Rh", "Rh", "Rh", "Rh", "Rh", "Rh", "Rh", "Rh", "Rh", "Rh", "Rh", "Rh", "Mo", "Rh", "Rh", "Rh", "Rh", "Rh", "Rh", "Rh", "Rh", "Rh", "Rh", "Rh", "Rh", "Rh", "Rh", "Rh", "Rh", "Rh", "Rh", "Rh", "Rh", "Rh", "Rh", "Rh", "Rh", "Rh", "Rh", "Rh", "Rh", "Rh", "Rh", "Rh", "Rh"], "cell": [[7.5994, 0.0, 0.0], [0.0, 8.496387, 0.0], [1.89985, 0.849639, 19.427952]], "positions": [[7.61031, 0.828115, 14.992529], [1.898586, 2.523145, 16.198631], [7.599985, 4.243149, 16.854072], [7.607765, 1.686884, 17.729765], [1.898592, 3.411692, 18.625617], [9.498223, 0.849366, 19.455334], [1.897745, 1.688515, 0.835513], [3.79893, 3.415443, 1.737767], [3.79878, 0.855056, 2.605749], [1.899266, 2.577854, 3.262361], [1.897911, 8.514954, 4.450779], [1.894472, 2.535666, 13.835385], [3.808262, 4.239713, 13.222324], [7.571541, 1.719372, 12.318025], [1.895058, 3.430626, 11.395669], [1.895228, 0.842532, 10.572458], [7.598179, 2.560504, 9.732258], [1.895709, 4.252728, 8.850772], [1.89546, 1.688892, 8.066244], [3.79415, 3.406914, 7.179537], [7.594787, 0.861352, 6.265875], [1.895018, 2.583215, 5.63002], [1.895836, 5.09955, 15.011889], [3.791974, 6.766685, 16.196249], [1.898417, 8.492798, 16.873108], [1.898774, 5.935625, 17.726151], [3.800661, 7.66059, 18.622852], [3.797856, 5.099378, 19.442974], [3.798258, 5.939152, 0.833546], [5.698643, 7.663197, 1.739423], [5.699431, 5.104543, 2.606358], [3.79872, 6.824357, 3.264472], [3.797609, 4.264693, 4.443806], [3.794347, 6.783495, 13.821865], [5.694526, 8.521532, 13.217787], [1.895071, 5.999243, 12.248679], [3.795513, 7.67958, 11.388756], [3.791463, 5.103961, 10.611083], [1.895244, 6.804373, 9.720847], [3.795856, 8.50883, 8.849851], [3.79301, 5.933264, 8.069474], [5.695698, 7.660083, 7.189333], [1.896612, 5.109606, 6.266453], [3.794883, 6.831254, 5.633955], [3.779913, 0.828619, 14.991557], [5.698751, 2.50586, 16.173133], [3.796169, 4.243553, 16.854741], [3.789103, 1.68663, 17.728686], [5.697941, 3.417372, 18.636054], [5.698245, 0.853534, 19.44008], [5.698689, 1.688867, 0.836669], [7.597649, 3.414818, 1.739878], [7.597876, 0.85635, 2.612104], [5.697522, 2.578889, 3.265489], [5.695607, 8.513621, 4.454145], [5.695072, 2.558532, 13.838522], [7.581936, 4.240438, 13.22297], [3.818663, 1.719273, 12.317937], [5.694629, 3.424203, 11.399115], [5.69465, 0.853563, 10.618569], [3.791357, 2.560451, 9.731728], [5.695119, 4.263519, 8.827279], [5.695338, 1.689796, 8.079644], [7.597332, 3.407159, 7.180015], [3.796122, 0.86184, 6.266155], [5.695727, 2.578998, 5.635179], [5.694889, 5.10837, 14.998911], [7.604433, 6.765967, 16.196524], [5.698292, 8.492054, 16.854944], [5.698178, 5.929497, 17.717002], [7.596105, 7.660574, 18.62282], [7.598856, 5.099464, 19.442597], [7.597949, 5.935651, 0.83694], [1.898421, 7.663035, 1.739728], [1.897444, 5.104562, 2.606472], [7.597666, 6.82585, 3.265346], [7.595432, 4.266524, 4.452598], [7.594557, 6.78431, 13.822146], [1.89552, 8.504062, 13.177833], [5.695156, 5.937529, 12.270779], [7.593497, 7.680119, 11.388609], [7.598027, 5.103718, 10.611463], [5.695053, 6.800052, 9.73264], [7.594664, 8.508842, 8.849816], [7.597329, 5.933344, 8.07003], [1.895993, 7.657383, 7.180242], [5.694664, 5.108954, 6.269995], [7.595518, 6.830204, 5.634328]]}, "relaxed_by_dft_angstrom": {"symbols": ["Rh", "Rh", "Rh", "Rh", "Rh", "Rh", "Rh", "Rh", "Rh", "Rh", "Rh", "Rh", "Rh", "Rh", "Rh", "Rh", "Rh", "Rh", "Rh", "Rh", "Rh", "Rh", "Rh", "Rh", "Rh", "Rh", "Rh", "Rh", "Rh", "Rh", "Rh", "Rh", "Rh", "Rh", "Rh", "Rh", "Rh", "Rh", "Rh", "Rh", "Rh", "Rh", "Rh", "Rh", "Rh", "Rh", "Rh", "Rh", "Rh", "Rh", "Rh", "Rh", "Rh", "Rh", "Rh", "Mo", "Rh", "Rh", "Rh", "Rh", "Rh", "Rh", "Rh", "Rh", "Rh", "Rh", "Rh", "Rh", "Rh", "Rh", "Rh", "Rh", "Rh", "Rh", "Rh", "Rh", "Rh", "Rh", "Rh", "Rh", "Rh", "Rh", "Rh", "Rh", "Rh", "Rh", "Rh", "Rh"], "cell": [[7.5994, 0.0, 0.0], [0.0, 8.496387, 0.0], [1.89985, 0.849639, 19.427952]], "positions": [[7.619584, 0.821948, 14.995987], [1.897893, 2.531924, 16.202371], [7.595964, 4.243718, 16.850311], [7.605053, 1.684771, 17.720571], [1.897578, 3.415157, 18.627141], [9.497053, 0.851316, 19.453489], [1.896676, 1.688344, 0.834478], [3.798177, 3.416931, 1.739676], [3.798188, 0.85341, 2.60411], [1.898551, 2.576184, 3.262926], [1.89864, 8.517162, 4.44786], [1.895733, 2.531504, 13.837692], [3.808471, 4.242627, 13.220755], [7.573451, 1.713223, 12.324217], [1.895868, 3.427752, 11.398884], [1.895826, 0.842859, 10.573299], [7.599754, 2.560521, 9.736161], [1.896554, 4.25431, 8.852341], [1.89584, 1.685947, 8.067959], [3.793332, 3.408513, 7.178461], [7.595282, 0.862759, 6.264176], [1.895409, 2.584001, 5.631329], [1.896423, 5.091247, 15.008456], [3.788585, 6.768961, 16.198063], [1.897403, 8.492885, 16.86976], [1.897515, 5.935797, 17.727358], [3.799834, 7.662422, 18.62534], [3.798555, 5.099886, 19.441295], [3.797004, 5.938282, 0.832754], [5.697843, 7.665268, 1.739812], [5.698626, 5.103547, 2.606068], [3.798774, 6.822913, 3.265871], [3.796316, 4.266399, 4.443409], [3.791277, 6.783794, 13.82082], [5.695731, 8.519248, 13.22998], [1.895921, 5.994541, 12.259635], [3.801672, 7.681748, 11.387531], [3.792737, 5.104473, 10.614116], [1.895872, 6.80352, 9.721391], [3.799509, 8.506916, 8.847835], [3.795645, 5.932111, 8.071775], [5.696101, 7.663027, 7.185632], [1.896737, 5.109459, 6.265409], [3.793025, 6.833414, 5.63465], [3.772562, 0.822021, 14.995454], [5.697042, 2.503292, 16.162359], [3.798268, 4.243596, 16.850334], [3.789277, 1.684451, 17.720387], [5.697404, 3.419691, 18.635058], [5.697102, 0.855467, 19.439973], [5.698204, 1.68875, 0.834588], [7.596621, 3.415454, 1.740068], [7.596556, 0.856702, 2.613558], [5.696764, 2.577064, 3.266041], [5.695212, 8.517346, 4.453226], [5.695407, 2.555834, 13.830742], [7.582768, 4.242447, 13.22035], [3.817728, 1.713501, 12.323273], [5.695561, 3.428515, 11.397865], [5.695675, 0.860316, 10.622648], [3.791752, 2.560159, 9.735923], [5.695553, 4.260367, 8.825081], [5.696377, 1.689937, 8.078837], [7.598614, 3.409135, 7.179113], [3.796817, 0.863677, 6.265689], [5.696449, 2.583614, 5.635556], [5.696465, 5.10549, 15.004768], [7.606448, 6.76906, 16.198464], [5.697153, 8.490738, 16.858964], [5.697187, 5.926412, 17.710478], [7.59472, 7.662666, 18.625657], [7.596127, 5.10026, 19.441956], [7.597431, 5.934617, 0.838212], [1.897152, 7.66486, 1.739571], [1.896347, 5.102812, 2.605635], [7.595975, 6.826187, 3.266265], [7.597376, 4.266805, 4.451959], [7.599165, 6.783509, 13.820948], [1.895907, 8.509572, 13.168535], [5.695492, 5.930624, 12.27574], [7.589593, 7.681845, 11.387905], [7.598278, 5.104522, 10.613928], [5.695863, 6.798934, 9.732035], [7.592236, 8.507063, 8.84815], [7.596274, 5.932543, 8.072658], [1.896155, 7.660542, 7.178336], [5.695521, 5.11147, 6.265141], [7.598851, 6.830818, 5.634426]]}}, {"cell": "clean Σ9(221) tilt boundary", "k_mesh": [4, 4, 2], "energy_eV": -615856.3910071611, "stress_GPa": [[0.2942, -0.0, -0.0], [-0.0, -0.4854, -0.0], [-0.0, -0.0, -0.7075]], "total_site_moment_bohr_magnetons": 0.0, "start_made_by": "relaxation in the learned potential PET-OMat", "start_angstrom": {"symbols": ["Rh", "Rh", "Rh", "Rh", "Rh", "Rh", "Rh", "Rh", "Rh", "Rh", "Rh", "Rh", "Rh", "Rh", "Rh", "Rh", "Rh", "Rh", "Rh", "Rh", "Rh", "Rh", "Rh", "Rh", "Rh", "Rh", "Rh", "Rh", "Rh", "Rh", "Rh", "Rh", "Rh", "Rh", "Rh", "Rh", "Rh", "Rh", "Rh", "Rh", "Rh", "Rh", "Rh", "Rh", "Rh", "Rh", "Rh", "Rh", "Rh", "Rh", "Rh", "Rh", "Rh", "Rh", "Rh", "Rh", "Rh", "Rh", "Rh", "Rh", "Rh", "Rh", "Rh", "Rh", "Rh", "Rh", "Rh", "Rh", "Rh", "Rh", "Rh", "Rh", "Rh", "Rh", "Rh", "Rh", "Rh", "Rh", "Rh", "Rh", "Rh", "Rh", "Rh", "Rh", "Rh", "Rh", "Rh", "Rh", "Rh", "Rh", "Rh", "Rh", "Rh", "Rh", "Rh", "Rh"], "cell": [[8.060381, -0.0, -0.0], [-0.0, 8.060381, -0.0], [0.0, 0.0, 20.782022]], "positions": [[3.3586, 7.579174, 16.051456], [4.701997, 1.852554, 16.621307], [3.3586, 4.03587, 17.299337], [4.701997, 6.291034, 17.965432], [3.3586, 0.482644, 18.555604], [4.701997, 2.700612, 19.188815], [3.3586, 4.92499, 19.835748], [4.701997, 7.198304, 20.455529], [0.671807, 1.362302, 0.320441], [2.015203, 3.58027, 0.953652], [0.671807, 5.832261, 1.543824], [2.015203, 0.027043, 2.209919], [0.671807, 2.21036, 2.887949], [2.015203, 4.54412, 3.4578], [0.671807, 6.694467, 4.010562], [2.015203, 2.664277, 5.107683], [2.015203, 5.428828, 15.498694], [3.3586, 1.398637, 14.401573], [2.015203, 3.548984, 13.848811], [3.3586, 5.882744, 13.27896], [2.015203, 8.066061, 12.600929], [3.3586, 2.260843, 11.934835], [2.015203, 4.512834, 11.344663], [3.3586, 6.730802, 10.711452], [2.015203, 0.8948, 10.064519], [3.3586, 3.168114, 9.444737], [2.015203, 5.392493, 8.797804], [3.3586, 7.61046, 8.164593], [2.015203, 1.80207, 7.574421], [3.3586, 4.057234, 6.908327], [2.015203, 6.240551, 6.230296], [3.3586, 0.51393, 5.660445], [6.045394, 7.579174, 16.051456], [7.388791, 1.852554, 16.621307], [6.045394, 4.03587, 17.299337], [7.388791, 6.291034, 17.965432], [6.045394, 0.482644, 18.555604], [7.388791, 2.700612, 19.188815], [6.045394, 4.92499, 19.835748], [7.388791, 7.198304, 20.455529], [3.3586, 1.362302, 0.320441], [4.701997, 3.58027, 0.953652], [3.3586, 5.832261, 1.543824], [4.701997, 0.027043, 2.209919], [3.3586, 2.21036, 2.887949], [4.701997, 4.54412, 3.4578], [3.3586, 6.694467, 4.010562], [4.701997, 2.664277, 5.107683], [4.701997, 5.428828, 15.498694], [6.045394, 1.398637, 14.401573], [4.701997, 3.548984, 13.848811], [6.045394, 5.882744, 13.27896], [4.701997, 8.066061, 12.600929], [6.045394, 2.260843, 11.934835], [4.701997, 4.512834, 11.344663], [6.045394, 6.730802, 10.711452], [4.701997, 0.8948, 10.064519], [6.045394, 3.168114, 9.444737], [4.701997, 5.392493, 8.797804], [6.045394, 7.61046, 8.164593], [4.701997, 1.80207, 7.574421], [6.045394, 4.057234, 6.908327], [4.701997, 6.240551, 6.230296], [6.045394, 0.51393, 5.660445], [0.671807, 7.579174, 16.051456], [2.015203, 1.852554, 16.621307], [0.671807, 4.03587, 17.299337], [2.015203, 6.291034, 17.965432], [0.671807, 0.482644, 18.555604], [2.015203, 2.700612, 19.188815], [0.671807, 4.92499, 19.835748], [2.015203, 7.198304, 20.455529], [6.045394, 1.362302, 0.320441], [7.388791, 3.58027, 0.953652], [6.045394, 5.832261, 1.543824], [7.388791, 0.027043, 2.209919], [6.045394, 2.21036, 2.887949], [7.388791, 4.54412, 3.4578], [6.045394, 6.694467, 4.010562], [7.388791, 2.664277, 5.107683], [7.388791, 5.428828, 15.498694], [0.671807, 1.398637, 14.401573], [7.388791, 3.548984, 13.848811], [0.671807, 5.882744, 13.27896], [7.388791, 8.066061, 12.600929], [0.671807, 2.260843, 11.934835], [7.388791, 4.512834, 11.344663], [0.671807, 6.730802, 10.711452], [7.388791, 0.8948, 10.064519], [0.671807, 3.168114, 9.444737], [7.388791, 5.392493, 8.797804], [0.671807, 7.61046, 8.164593], [7.388791, 1.80207, 7.574421], [0.671807, 4.057234, 6.908327], [7.388791, 6.240551, 6.230296], [0.671807, 0.51393, 5.660445]]}, "relaxed_by_dft_angstrom": {"symbols": ["Rh", "Rh", "Rh", "Rh", "Rh", "Rh", "Rh", "Rh", "Rh", "Rh", "Rh", "Rh", "Rh", "Rh", "Rh", "Rh", "Rh", "Rh", "Rh", "Rh", "Rh", "Rh", "Rh", "Rh", "Rh", "Rh", "Rh", "Rh", "Rh", "Rh", "Rh", "Rh", "Rh", "Rh", "Rh", "Rh", "Rh", "Rh", "Rh", "Rh", "Rh", "Rh", "Rh", "Rh", "Rh", "Rh", "Rh", "Rh", "Rh", "Rh", "Rh", "Rh", "Rh", "Rh", "Rh", "Rh", "Rh", "Rh", "Rh", "Rh", "Rh", "Rh", "Rh", "Rh", "Rh", "Rh", "Rh", "Rh", "Rh", "Rh", "Rh", "Rh", "Rh", "Rh", "Rh", "Rh", "Rh", "Rh", "Rh", "Rh", "Rh", "Rh", "Rh", "Rh", "Rh", "Rh", "Rh", "Rh", "Rh", "Rh", "Rh", "Rh", "Rh", "Rh", "Rh", "Rh"], "cell": [[8.060381, 0.0, 0.0], [0.0, 8.060381, 0.0], [0.0, 0.0, 20.782022]], "positions": [[3.3586, 7.581341, 16.048625], [4.701997, 1.863163, 16.630248], [3.3586, 4.046292, 17.308897], [4.701997, 6.29341, 17.966564], [3.3586, 0.483321, 18.555436], [4.701997, 2.701338, 19.191984], [3.3586, 4.923671, 19.841101], [4.701997, 7.199623, 20.450177], [0.671807, 1.361575, 0.317271], [2.015203, 3.579593, 0.95382], [0.671807, 5.829884, 1.542692], [2.015203, 0.016621, 2.200359], [0.671807, 2.199751, 2.879008], [2.015203, 4.541954, 3.460631], [0.671807, 6.699629, 4.013869], [2.015203, 2.669439, 5.104376], [2.015203, 5.423666, 15.495387], [3.3586, 1.393475, 14.40488], [2.015203, 3.551151, 13.851642], [3.3586, 5.893353, 13.270019], [2.015203, 8.076483, 12.59137], [3.3586, 2.26322, 11.933703], [2.015203, 4.513511, 11.344831], [3.3586, 6.731529, 10.708282], [2.015203, 0.893481, 10.059166], [3.3586, 3.169433, 9.45009], [2.015203, 5.391766, 8.800973], [3.3586, 7.609784, 8.164425], [2.015203, 1.799694, 7.575553], [3.3586, 4.046812, 6.917886], [2.015203, 6.229941, 6.239237], [3.3586, 0.511763, 5.657614], [6.045394, 7.581341, 16.048625], [7.388791, 1.863163, 16.630248], [6.045394, 4.046292, 17.308897], [7.388791, 6.29341, 17.966564], [6.045394, 0.483321, 18.555436], [7.388791, 2.701338, 19.191984], [6.045394, 4.923671, 19.841101], [7.388791, 7.199623, 20.450177], [3.3586, 1.361575, 0.317271], [4.701997, 3.579593, 0.95382], [3.3586, 5.829884, 1.542692], [4.701997, 0.016621, 2.200359], [3.3586, 2.199751, 2.879008], [4.701997, 4.541954, 3.460631], [3.3586, 6.699629, 4.013869], [4.701997, 2.669439, 5.104376], [4.701997, 5.423666, 15.495387], [6.045394, 1.393475, 14.40488], [4.701997, 3.551151, 13.851642], [6.045394, 5.893353, 13.270019], [4.701997, 8.076483, 12.59137], [6.045394, 2.26322, 11.933703], [4.701997, 4.513511, 11.344831], [6.045394, 6.731529, 10.708282], [4.701997, 0.893481, 10.059166], [6.045394, 3.169433, 9.45009], [4.701997, 5.391766, 8.800973], [6.045394, 7.609784, 8.164425], [4.701997, 1.799694, 7.575553], [6.045394, 4.046812, 6.917886], [4.701997, 6.229941, 6.239237], [6.045394, 0.511763, 5.657614], [0.671807, 7.581341, 16.048625], [2.015203, 1.863163, 16.630248], [0.671807, 4.046292, 17.308897], [2.015203, 6.29341, 17.966564], [0.671807, 0.483321, 18.555436], [2.015203, 2.701338, 19.191984], [0.671807, 4.923671, 19.841101], [2.015203, 7.199623, 20.450177], [6.045394, 1.361575, 0.317271], [7.388791, 3.579593, 0.95382], [6.045394, 5.829884, 1.542692], [7.388791, 0.016621, 2.200359], [6.045394, 2.199751, 2.879008], [7.388791, 4.541954, 3.460631], [6.045394, 6.699629, 4.013869], [7.388791, 2.669439, 5.104376], [7.388791, 5.423666, 15.495387], [0.671807, 1.393475, 14.40488], [7.388791, 3.551151, 13.851642], [0.671807, 5.893353, 13.270019], [7.388791, 8.076483, 12.59137], [0.671807, 2.26322, 11.933703], [7.388791, 4.513511, 11.344831], [0.671807, 6.731529, 10.708282], [7.388791, 0.893481, 10.059166], [0.671807, 3.169433, 9.45009], [7.388791, 5.391766, 8.800973], [0.671807, 7.609784, 8.164425], [7.388791, 1.799694, 7.575553], [0.671807, 4.046812, 6.917886], [7.388791, 6.229941, 6.239237], [0.671807, 0.511763, 5.657614]]}}, {"cell": "Σ9(221) tilt boundary with one Mo", "site": "in place of one Rh, 0.0 Å from site 6, with like sites only 2.68 Å apart, 12 neighbours at 2.65–2.72 Å and the next at 3.78", "energy_from_the_grain_eV": -0.152, "k_mesh": [4, 4, 2], "energy_eV": -614409.89358815, "stress_GPa": [[0.0192, -0.0, -0.0], [-0.0, -0.7985, 0.0229], [-0.0, 0.0229, -0.9246]], "total_site_moment_bohr_magnetons": 0.0, "start_made_by": "relaxation in the learned potential PET-OMat", "start_angstrom": {"symbols": ["Rh", "Rh", "Rh", "Rh", "Rh", "Rh", "Rh", "Rh", "Rh", "Rh", "Rh", "Rh", "Rh", "Rh", "Rh", "Rh", "Rh", "Rh", "Rh", "Rh", "Rh", "Rh", "Rh", "Rh", "Rh", "Rh", "Rh", "Rh", "Rh", "Rh", "Rh", "Rh", "Rh", "Rh", "Rh", "Rh", "Rh", "Rh", "Rh", "Rh", "Rh", "Rh", "Rh", "Rh", "Rh", "Rh", "Rh", "Rh", "Rh", "Rh", "Rh", "Rh", "Rh", "Rh", "Rh", "Rh", "Rh", "Rh", "Rh", "Rh", "Rh", "Rh", "Rh", "Rh", "Rh", "Rh", "Rh", "Rh", "Rh", "Rh", "Rh", "Mo", "Rh", "Rh", "Rh", "Rh", "Rh", "Rh", "Rh", "Rh", "Rh", "Rh", "Rh", "Rh", "Rh", "Rh", "Rh", "Rh", "Rh", "Rh", "Rh", "Rh", "Rh", "Rh", "Rh", "Rh"], "cell": [[8.060381, 0.0, 0.0], [0.0, 8.060381, 0.0], [0.0, 0.0, 20.782022]], "positions": [[3.357043, 7.597136, 16.065259], [4.713444, 1.908491, 16.594953], [3.356905, 4.067729, 17.31502], [4.70953, 6.318613, 17.974227], [3.347008, 0.494958, 18.572678], [4.714334, 2.706394, 19.188246], [3.350463, 4.959426, 19.84976], [4.664953, 7.223164, 20.46105], [0.681279, 1.381063, 0.314706], [2.016147, 3.605785, 0.959922], [0.683937, 5.859953, 1.544696], [2.016147, 0.036652, 2.195878], [0.671712, 2.241314, 2.863619], [2.016147, 4.558907, 3.483141], [0.672834, 6.717385, 4.016649], [2.016147, 2.643987, 5.100351], [2.016147, 5.435724, 15.486935], [3.354192, 1.380001, 14.40346], [2.016147, 3.546034, 13.857368], [3.360739, 5.876528, 13.263375], [2.016147, 8.060337, 12.592029], [3.359843, 2.250056, 11.939021], [2.016147, 4.497932, 11.345452], [3.359439, 6.713858, 10.706242], [2.016147, 0.878397, 10.064227], [3.359687, 3.154238, 9.455355], [2.016147, 5.372292, 8.799164], [3.359523, 7.589494, 8.168879], [2.016147, 1.78543, 7.583203], [3.359137, 4.024547, 6.918451], [2.016147, 6.205754, 6.232006], [3.360084, 0.496369, 5.681639], [6.046338, 7.601961, 16.069512], [7.379232, 1.908491, 16.594953], [6.046338, 4.074654, 17.320836], [7.383146, 6.318613, 17.974227], [6.046338, 0.507906, 18.561034], [7.378342, 2.706394, 19.188246], [6.046338, 4.949859, 19.847327], [7.427723, 7.223164, 20.46105], [3.351016, 1.381063, 0.314706], [4.714738, 3.634563, 0.967498], [3.348358, 5.859953, 1.544696], [4.708817, 0.042546, 2.208928], [3.360583, 2.241314, 2.863619], [4.707417, 4.55479, 3.516187], [3.359461, 6.717385, 4.016649], [4.704329, 2.639, 5.104876], [4.701785, 5.446435, 15.498082], [6.046338, 1.374825, 14.3948], [4.70257, 3.541882, 13.873868], [6.046338, 5.873673, 13.26671], [4.70254, 8.060604, 12.592059], [6.046338, 2.251943, 11.937638], [4.703096, 4.496671, 11.350235], [6.046338, 6.71402, 10.709556], [4.703159, 0.877738, 10.064666], [6.046338, 3.154469, 9.455112], [4.70306, 5.372509, 8.800623], [6.046338, 7.588671, 8.169825], [4.702582, 1.784485, 7.585306], [6.046338, 4.024421, 6.920871], [4.703698, 6.202504, 6.231358], [6.046338, 0.49321, 5.684838], [0.675252, 7.597136, 16.065259], [2.016147, 1.887894, 16.630484], [0.67539, 4.067729, 17.31502], [2.016147, 6.318261, 17.984735], [0.685287, 0.494958, 18.572678], [2.016147, 2.73311, 19.192196], [0.681832, 4.959426, 19.84976], [2.016147, 7.240449, 20.476911], [6.046338, 1.389111, 0.321007], [7.377938, 3.634563, 0.967498], [6.046338, 5.855331, 1.552393], [7.383859, 0.042546, 2.208928], [6.046338, 2.22955, 2.86713], [7.385259, 4.55479, 3.516187], [6.046338, 6.723632, 4.014582], [7.388347, 2.639, 5.104876], [7.390891, 5.446435, 15.498082], [0.678103, 1.380001, 14.40346], [7.390106, 3.541882, 13.873868], [0.671556, 5.876528, 13.263375], [7.390136, 8.060604, 12.592059], [0.672452, 2.250056, 11.939021], [7.38958, 4.496671, 11.350235], [0.672856, 6.713858, 10.706242], [7.389517, 0.877738, 10.064666], [0.672608, 3.154238, 9.455355], [7.389616, 5.372509, 8.800623], [0.672772, 7.589494, 8.168879], [7.390094, 1.784485, 7.585306], [0.673158, 4.024547, 6.918451], [7.388978, 6.202504, 6.231358], [0.672211, 0.496369, 5.681639]]}, "relaxed_by_dft_angstrom": {"symbols": ["Rh", "Rh", "Rh", "Rh", "Rh", "Rh", "Rh", "Rh", "Rh", "Rh", "Rh", "Rh", "Rh", "Rh", "Rh", "Rh", "Rh", "Rh", "Rh", "Rh", "Rh", "Rh", "Rh", "Rh", "Rh", "Rh", "Rh", "Rh", "Rh", "Rh", "Rh", "Rh", "Rh", "Rh", "Rh", "Rh", "Rh", "Rh", "Rh", "Rh", "Rh", "Rh", "Rh", "Rh", "Rh", "Rh", "Rh", "Rh", "Rh", "Rh", "Rh", "Rh", "Rh", "Rh", "Rh", "Rh", "Rh", "Rh", "Rh", "Rh", "Rh", "Rh", "Rh", "Rh", "Rh", "Rh", "Rh", "Rh", "Rh", "Rh", "Rh", "Mo", "Rh", "Rh", "Rh", "Rh", "Rh", "Rh", "Rh", "Rh", "Rh", "Rh", "Rh", "Rh", "Rh", "Rh", "Rh", "Rh", "Rh", "Rh", "Rh", "Rh", "Rh", "Rh", "Rh", "Rh"], "cell": [[8.060381, 0.0, 0.0], [0.0, 8.060381, 0.0], [0.0, 0.0, 20.782022]], "positions": [[3.356659, 7.593683, 16.060085], [4.713563, 1.908677, 16.59301], [3.357198, 4.063793, 17.318849], [4.707385, 6.319234, 17.973973], [3.345326, 0.495247, 18.567037], [4.715768, 2.702243, 19.19201], [3.349114, 4.955477, 19.849505], [4.66375, 7.220363, 20.457232], [0.681108, 1.38032, 0.315862], [2.016147, 3.602572, 0.96101], [0.682358, 5.86202, 1.542433], [2.016147, 0.040141, 2.20702], [0.672635, 2.238073, 2.870073], [2.016147, 4.554432, 3.47475], [0.673993, 6.707967, 4.020223], [2.016147, 2.654551, 5.103847], [2.016147, 5.428305, 15.490768], [3.354356, 1.383078, 14.40551], [2.016147, 3.549158, 13.849401], [3.359602, 5.875231, 13.264945], [2.016147, 8.059386, 12.595237], [3.359836, 2.249463, 11.938605], [2.016147, 4.497523, 11.343817], [3.359318, 6.715193, 10.708311], [2.016147, 0.879349, 10.064047], [3.3599, 3.154816, 9.453702], [2.016147, 5.375688, 8.801427], [3.358829, 7.594262, 8.167911], [2.016147, 1.785711, 7.581379], [3.359176, 4.030852, 6.919763], [2.016147, 6.212805, 6.235635], [3.360905, 0.505793, 5.668735], [6.046338, 7.598812, 16.066522], [7.379113, 1.908677, 16.59301], [6.046338, 4.07379, 17.322034], [7.385291, 6.319234, 17.973973], [6.046338, 0.502464, 18.561004], [7.376907, 2.702243, 19.19201], [6.046338, 4.949502, 19.846376], [7.428925, 7.220363, 20.457232], [3.351187, 1.38032, 0.315862], [4.717603, 3.630978, 0.969287], [3.349937, 5.86202, 1.542433], [4.709162, 0.039226, 2.20784], [3.35966, 2.238073, 2.870073], [4.707943, 4.552395, 3.502873], [3.358302, 6.707967, 4.020223], [4.705269, 2.652234, 5.108016], [4.699756, 5.441087, 15.498562], [6.046338, 1.375094, 14.393612], [4.702265, 3.539833, 13.870214], [6.046338, 5.873794, 13.270269], [4.701927, 8.058322, 12.593512], [6.046338, 2.250557, 11.93775], [4.703667, 4.496449, 11.349954], [6.046338, 6.715063, 10.71239], [4.703273, 0.878054, 10.064896], [6.046338, 3.155559, 9.454213], [4.702926, 5.376406, 8.802426], [6.046338, 7.593761, 8.169582], [4.703433, 1.784579, 7.584942], [6.046338, 4.031054, 6.923772], [4.703899, 6.210933, 6.23818], [6.046338, 0.500869, 5.67395], [0.675636, 7.593683, 16.060085], [2.016147, 1.881951, 16.636258], [0.675097, 4.063793, 17.318849], [2.016147, 6.322366, 17.988454], [0.686969, 0.495247, 18.567037], [2.016147, 2.72712, 19.197346], [0.68318, 4.955477, 19.849505], [2.016147, 7.237218, 20.481414], [6.046338, 1.384827, 0.318637], [7.375073, 3.630978, 0.969287], [6.046338, 5.861928, 1.54897], [7.383514, 0.039226, 2.20784], [6.046338, 2.222771, 2.873022], [7.384733, 4.552395, 3.502873], [6.046338, 6.712387, 4.018252], [7.387406, 2.652234, 5.108016], [7.392919, 5.441087, 15.498562], [0.677939, 1.383078, 14.40551], [7.390411, 3.539833, 13.870214], [0.672693, 5.875231, 13.264945], [7.390749, 8.058322, 12.593512], [0.672459, 2.249463, 11.938605], [7.389009, 4.496449, 11.349954], [0.672977, 6.715193, 10.708311], [7.389403, 0.878054, 10.064896], [0.672395, 3.154816, 9.453702], [7.38975, 5.376406, 8.802426], [0.673466, 7.594262, 8.167911], [7.389243, 1.784579, 7.584942], [0.673119, 4.030852, 6.919763], [7.388777, 6.210933, 6.23818], [0.67139, 0.505793, 5.668735]]}}, {"cell": "Σ9(221) tilt boundary with one Mo", "site": "in place of one Rh, 0.0 Å from site 5, with like sites only 2.69 Å apart, 12 neighbours at 2.62–2.71 Å and the next at 3.75", "energy_from_the_grain_eV": 0.017, "k_mesh": [4, 4, 2], "energy_eV": -614409.7248626733, "stress_GPa": [[-0.0368, -0.0, -0.0], [-0.0, -0.8718, 0.0568], [-0.0, 0.0568, -0.9583]], "total_site_moment_bohr_magnetons": 0.0, "start_made_by": "relaxation in the learned potential PET-OMat", "start_angstrom": {"symbols": ["Rh", "Rh", "Rh", "Rh", "Rh", "Rh", "Rh", "Rh", "Rh", "Rh", "Rh", "Rh", "Rh", "Rh", "Rh", "Rh", "Rh", "Rh", "Rh", "Rh", "Rh", "Rh", "Rh", "Rh", "Rh", "Rh", "Rh", "Rh", "Rh", "Rh", "Rh", "Rh", "Rh", "Rh", "Rh", "Rh", "Rh", "Rh", "Rh", "Rh", "Rh", "Rh", "Rh", "Rh", "Rh", "Rh", "Rh", "Rh", "Rh", "Rh", "Rh", "Rh", "Rh", "Rh", "Rh", "Rh", "Rh", "Rh", "Rh", "Rh", "Rh", "Rh", "Rh", "Rh", "Rh", "Rh", "Rh", "Mo", "Rh", "Rh", "Rh", "Rh", "Rh", "Rh", "Rh", "Rh", "Rh", "Rh", "Rh", "Rh", "Rh", "Rh", "Rh", "Rh", "Rh", "Rh", "Rh", "Rh", "Rh", "Rh", "Rh", "Rh", "Rh", "Rh", "Rh", "Rh"], "cell": [[8.060381, 0.0, 0.0], [0.0, 8.060381, 0.0], [0.0, 0.0, 20.782022]], "positions": [[3.373908, 7.567792, 16.043144], [4.712541, 1.837106, 16.637782], [3.349416, 4.058117, 17.330703], [4.659916, 6.291307, 17.971466], [3.349971, 0.47123, 18.554285], [4.714443, 2.724101, 19.205977], [3.346371, 4.932101, 19.838032], [4.709843, 7.195425, 20.458108], [0.674934, 1.363642, 0.321328], [2.016147, 3.579995, 0.956631], [0.67487, 5.829183, 1.549616], [2.016147, 0.027628, 2.228291], [0.673604, 2.199115, 2.887823], [2.016147, 4.544559, 3.463622], [0.673406, 6.703816, 4.020124], [2.016147, 2.673597, 5.11037], [2.016147, 5.42514, 15.490718], [3.353634, 1.417421, 14.409635], [2.016147, 3.560996, 13.839547], [3.361333, 5.90317, 13.273993], [2.016147, 8.087056, 12.596464], [3.360587, 2.270563, 11.933244], [2.016147, 4.5245, 11.344729], [3.359037, 6.741663, 10.71294], [2.016147, 0.900714, 10.062236], [3.359696, 3.177083, 9.452851], [2.016147, 5.399404, 8.804769], [3.359688, 7.616099, 8.168509], [2.016147, 1.806086, 7.580026], [3.359613, 4.052764, 6.922084], [2.016147, 6.235627, 6.245482], [3.359263, 0.515702, 5.663954], [6.046338, 7.581188, 16.062634], [7.380135, 1.837106, 16.637782], [6.046338, 4.044122, 17.320159], [7.43276, 6.291307, 17.971466], [6.046338, 0.480237, 18.566548], [7.378233, 2.724101, 19.205977], [6.046338, 4.924912, 19.850093], [7.382833, 7.195425, 20.458108], [3.357361, 1.363642, 0.321328], [4.710038, 3.567822, 0.98133], [3.357425, 5.829183, 1.549616], [4.699665, 0.016479, 2.20192], [3.358691, 2.199115, 2.887823], [4.702557, 4.549289, 3.474996], [3.358889, 6.703816, 4.020124], [4.702681, 2.671355, 5.111229], [4.707487, 5.41441, 15.504828], [6.046338, 1.404649, 14.406339], [4.705239, 3.562112, 13.843572], [6.046338, 5.90399, 13.275992], [4.702257, 8.087461, 12.598122], [6.046338, 2.270532, 11.934376], [4.703354, 4.523687, 11.345266], [6.046338, 6.741601, 10.712902], [4.702778, 0.900837, 10.06309], [6.046338, 3.176681, 9.452529], [4.7033, 5.399522, 8.805109], [6.046338, 7.616199, 8.168373], [4.703, 1.805329, 7.580582], [6.046338, 4.052403, 6.921185], [4.70308, 6.23499, 6.243703], [6.046338, 0.516195, 5.662993], [0.658387, 7.567792, 16.043144], [2.016147, 1.862356, 16.631063], [0.682879, 4.058117, 17.330703], [2.016147, 6.318905, 17.941427], [0.682324, 0.47123, 18.554285], [2.016147, 2.694388, 19.197083], [0.685924, 4.932101, 19.838032], [2.016147, 7.192939, 20.439524], [6.046338, 1.357137, 0.317388], [7.382638, 3.567822, 0.98133], [6.046338, 5.827936, 1.55013], [7.393011, 0.016479, 2.20192], [6.046338, 2.203007, 2.887528], [7.390119, 4.549289, 3.474996], [6.046338, 6.706983, 4.019288], [7.389995, 2.671355, 5.111229], [7.385189, 5.41441, 15.504828], [0.678661, 1.417421, 14.409635], [7.387437, 3.562112, 13.843572], [0.670962, 5.90317, 13.273993], [7.390419, 8.087461, 12.598122], [0.671708, 2.270563, 11.933244], [7.389322, 4.523687, 11.345266], [0.673258, 6.741663, 10.71294], [7.389898, 0.900837, 10.06309], [0.672599, 3.177083, 9.452851], [7.389376, 5.399522, 8.805109], [0.672607, 7.616099, 8.168509], [7.389676, 1.805329, 7.580582], [0.672682, 4.052764, 6.922084], [7.389596, 6.23499, 6.243703], [0.673032, 0.515702, 5.663954]]}, "relaxed_by_dft_angstrom": {"symbols": ["Rh", "Rh", "Rh", "Rh", "Rh", "Rh", "Rh", "Rh", "Rh", "Rh", "Rh", "Rh", "Rh", "Rh", "Rh", "Rh", "Rh", "Rh", "Rh", "Rh", "Rh", "Rh", "Rh", "Rh", "Rh", "Rh", "Rh", "Rh", "Rh", "Rh", "Rh", "Rh", "Rh", "Rh", "Rh", "Rh", "Rh", "Rh", "Rh", "Rh", "Rh", "Rh", "Rh", "Rh", "Rh", "Rh", "Rh", "Rh", "Rh", "Rh", "Rh", "Rh", "Rh", "Rh", "Rh", "Rh", "Rh", "Rh", "Rh", "Rh", "Rh", "Rh", "Rh", "Rh", "Rh", "Rh", "Rh", "Mo", "Rh", "Rh", "Rh", "Rh", "Rh", "Rh", "Rh", "Rh", "Rh", "Rh", "Rh", "Rh", "Rh", "Rh", "Rh", "Rh", "Rh", "Rh", "Rh", "Rh", "Rh", "Rh", "Rh", "Rh", "Rh", "Rh", "Rh", "Rh"], "cell": [[8.060381, 0.0, 0.0], [0.0, 8.060381, 0.0], [0.0, 0.0, 20.782022]], "positions": [[3.370964, 7.567949, 16.045966], [4.714743, 1.838963, 16.635075], [3.349228, 4.051466, 17.32685], [4.662645, 6.290255, 17.968372], [3.35359, 0.473089, 18.555012], [4.716673, 2.72467, 19.206583], [3.346796, 4.931448, 19.832631], [4.706776, 7.193607, 20.456604], [0.675139, 1.362649, 0.321304], [2.016147, 3.580372, 0.956872], [0.675783, 5.827835, 1.547695], [2.016147, 0.025935, 2.234697], [0.672796, 2.197806, 2.888959], [2.016147, 4.541342, 3.459771], [0.672405, 6.698454, 4.022452], [2.016147, 2.677449, 5.110634], [2.016147, 5.431282, 15.487708], [3.354599, 1.412848, 14.408393], [2.016147, 3.565825, 13.84064], [3.363247, 5.900678, 13.272631], [2.016147, 8.087368, 12.597682], [3.360536, 2.273787, 11.935927], [2.016147, 4.523536, 11.345587], [3.358263, 6.741848, 10.714822], [2.016147, 0.902673, 10.064449], [3.359542, 3.177657, 9.452592], [2.016147, 5.401827, 8.80455], [3.359603, 7.618683, 8.169596], [2.016147, 1.807398, 7.579596], [3.358773, 4.056989, 6.921834], [2.016147, 6.241456, 6.246848], [3.359341, 0.518673, 5.659809], [6.046338, 7.578702, 16.060448], [7.377933, 1.838963, 16.635075], [6.046338, 4.040918, 17.320356], [7.430031, 6.290255, 17.968372], [6.046338, 0.477536, 18.565032], [7.376003, 2.72467, 19.206583], [6.046338, 4.930641, 19.849954], [7.3859, 7.193607, 20.456604], [3.357156, 1.362649, 0.321304], [4.709682, 3.56597, 0.982319], [3.356512, 5.827835, 1.547695], [4.698778, 0.014722, 2.205518], [3.359499, 2.197806, 2.888959], [4.701867, 4.54627, 3.469271], [3.35989, 6.698454, 4.022452], [4.703773, 2.676829, 5.112907], [4.704172, 5.418754, 15.502773], [6.046338, 1.403492, 14.403913], [4.705568, 3.557191, 13.849109], [6.046338, 5.903387, 13.276886], [4.702669, 8.085975, 12.598487], [6.046338, 2.272216, 11.932137], [4.703817, 4.521774, 11.345823], [6.046338, 6.740121, 10.715192], [4.703348, 0.901334, 10.063054], [6.046338, 3.17677, 9.451661], [4.70386, 5.400998, 8.805511], [6.046338, 7.619637, 8.168834], [4.702211, 1.806725, 7.579799], [6.046338, 4.055628, 6.922044], [4.703991, 6.240128, 6.247548], [6.046338, 0.518642, 5.658111], [0.661331, 7.567949, 16.045966], [2.016147, 1.858776, 16.631432], [0.683067, 4.051466, 17.32685], [2.016147, 6.321621, 17.949506], [0.678705, 0.473089, 18.555012], [2.016147, 2.693834, 19.196345], [0.685499, 4.931448, 19.832631], [2.016147, 7.191738, 20.437388], [6.046338, 1.356304, 0.318054], [7.382994, 3.56597, 0.982319], [6.046338, 5.827868, 1.547809], [7.393898, 0.014722, 2.205518], [6.046338, 2.196091, 2.893178], [7.390809, 4.54627, 3.469271], [6.046338, 6.700613, 4.021366], [7.388903, 2.676829, 5.112907], [7.388504, 5.418754, 15.502773], [0.677696, 1.412848, 14.408393], [7.387108, 3.557191, 13.849109], [0.669048, 5.900678, 13.272631], [7.390007, 8.085975, 12.598487], [0.671758, 2.273787, 11.935927], [7.388858, 4.521774, 11.345823], [0.674032, 6.741848, 10.714822], [7.389328, 0.901334, 10.063054], [0.672753, 3.177657, 9.452592], [7.388816, 5.400998, 8.805511], [0.672692, 7.618683, 8.169596], [7.390465, 1.806725, 7.579799], [0.673522, 4.056989, 6.921834], [7.388685, 6.240128, 6.247548], [0.672954, 0.518673, 5.659809]]}}, {"cell": "Σ9(221) tilt boundary with one Mo", "site": "in place of one Rh, 0.1 Å from site 2, with like sites only 2.69 Å apart, 11 neighbours at 2.47–3.14 Å and the next at 3.67", "energy_from_the_grain_eV": 0.028, "k_mesh": [4, 4, 2], "energy_eV": -614409.7139535367, "stress_GPa": [[0.047, -0.0, -0.0], [-0.0, -0.7153, -0.1961], [-0.0, -0.1961, -0.9325]], "total_site_moment_bohr_magnetons": 0.0, "start_made_by": "relaxation in the learned potential PET-OMat", "start_angstrom": {"symbols": ["Rh", "Rh", "Rh", "Rh", "Rh", "Rh", "Rh", "Rh", "Rh", "Rh", "Rh", "Rh", "Rh", "Rh", "Rh", "Rh", "Rh", "Rh", "Rh", "Rh", "Rh", "Rh", "Rh", "Rh", "Rh", "Rh", "Rh", "Rh", "Rh", "Rh", "Rh", "Rh", "Rh", "Rh", "Rh", "Rh", "Rh", "Rh", "Rh", "Rh", "Rh", "Rh", "Rh", "Rh", "Rh", "Rh", "Rh", "Rh", "Rh", "Rh", "Rh", "Rh", "Rh", "Rh", "Rh", "Rh", "Rh", "Rh", "Rh", "Rh", "Rh", "Rh", "Rh", "Rh", "Mo", "Rh", "Rh", "Rh", "Rh", "Rh", "Rh", "Rh", "Rh", "Rh", "Rh", "Rh", "Rh", "Rh", "Rh", "Rh", "Rh", "Rh", "Rh", "Rh", "Rh", "Rh", "Rh", "Rh", "Rh", "Rh", "Rh", "Rh", "Rh", "Rh", "Rh", "Rh"], "cell": [[8.060381, 0.0, 0.0], [0.0, 8.060381, 0.0], [0.0, 0.0, 20.782022]], "positions": [[3.332149, 7.605966, 16.064393], [4.702941, 1.882226, 16.625462], [3.371535, 4.075966, 17.340229], [4.702941, 6.300349, 17.977485], [3.367452, 0.498225, 18.562798], [4.702941, 2.706866, 19.204005], [3.368055, 4.925946, 19.86825], [4.702941, 7.210506, 20.456111], [0.672751, 1.383352, 0.343476], [2.013956, 3.596057, 0.961259], [0.672751, 5.845452, 1.543924], [2.016965, 0.027818, 2.206113], [0.672751, 2.209057, 2.882193], [2.014702, 4.555125, 3.474625], [0.672751, 6.712233, 4.017156], [2.015513, 2.665658, 5.106267], [2.032915, 5.411054, 15.504152], [3.353548, 1.392117, 14.40313], [2.011305, 3.550644, 13.832152], [3.361627, 5.883449, 13.272095], [2.018127, 8.068497, 12.597301], [3.360559, 2.259052, 11.937298], [2.015735, 4.509515, 11.346019], [3.359532, 6.725875, 10.709871], [2.017085, 0.887505, 10.065268], [3.359662, 3.165671, 9.453852], [2.016232, 5.388789, 8.803527], [3.359448, 7.604881, 8.167855], [2.016528, 1.796399, 7.580392], [3.359704, 4.043435, 6.921184], [2.015428, 6.224667, 6.23993], [3.359861, 0.511298, 5.669386], [6.073734, 7.605966, 16.064393], [7.379132, 1.886988, 16.631556], [6.034347, 4.075966, 17.340229], [7.40925, 6.326071, 17.957703], [6.03843, 0.498225, 18.562798], [7.39352, 2.711367, 19.1988], [6.037828, 4.925946, 19.86825], [7.394065, 7.21846, 20.448496], [3.356072, 1.371961, 0.324212], [4.702941, 3.592139, 0.965447], [3.358069, 5.846443, 1.553021], [4.702941, 0.029958, 2.209127], [3.361001, 2.21585, 2.87884], [4.702941, 4.553791, 3.474341], [3.359819, 6.711939, 4.020664], [4.702941, 2.665755, 5.108375], [4.702941, 5.442509, 15.50616], [6.052334, 1.392117, 14.40313], [4.702941, 3.545511, 13.86885], [6.044255, 5.883449, 13.272095], [4.702941, 8.066433, 12.59765], [6.045323, 2.259052, 11.937298], [4.702941, 4.507904, 11.350308], [6.046351, 6.725875, 10.709871], [4.702941, 0.887911, 10.064407], [6.04622, 3.165671, 9.453852], [4.702941, 5.387532, 8.805307], [6.046434, 7.604881, 8.167855], [4.702941, 1.798162, 7.583639], [6.046179, 4.043435, 6.921184], [4.702941, 6.225074, 6.242415], [6.046021, 0.511298, 5.669386], [0.672751, 7.519061, 15.988751], [2.02675, 1.886988, 16.631556], [0.672751, 4.055343, 17.321135], [1.996633, 6.326071, 17.957703], [0.672751, 0.493247, 18.490068], [2.012363, 2.711367, 19.1988], [0.672751, 4.936247, 19.845155], [2.011817, 7.21846, 20.448496], [6.04981, 1.371961, 0.324212], [7.391927, 3.596057, 0.961259], [6.047814, 5.846443, 1.553021], [7.388918, 0.027818, 2.206113], [6.044882, 2.21585, 2.87884], [7.39118, 4.555125, 3.474625], [6.046064, 6.711939, 4.020664], [7.39037, 2.665658, 5.106267], [7.372968, 5.411054, 15.504152], [0.672751, 1.362166, 14.428575], [7.394577, 3.550644, 13.832152], [0.672751, 5.897419, 13.298154], [7.387755, 8.068497, 12.597301], [0.672751, 2.253887, 11.927777], [7.390147, 4.509515, 11.346019], [0.672751, 6.725062, 10.715972], [7.388798, 0.887505, 10.065268], [0.672751, 3.165812, 9.451405], [7.389651, 5.388789, 8.803527], [0.672751, 7.605283, 8.170083], [7.389355, 1.796399, 7.580392], [0.672751, 4.041443, 6.925407], [7.390454, 6.224667, 6.23993], [0.672751, 0.509988, 5.669524]]}, "relaxed_by_dft_angstrom": {"symbols": ["Rh", "Rh", "Rh", "Rh", "Rh", "Rh", "Rh", "Rh", "Rh", "Rh", "Rh", "Rh", "Rh", "Rh", "Rh", "Rh", "Rh", "Rh", "Rh", "Rh", "Rh", "Rh", "Rh", "Rh", "Rh", "Rh", "Rh", "Rh", "Rh", "Rh", "Rh", "Rh", "Rh", "Rh", "Rh", "Rh", "Rh", "Rh", "Rh", "Rh", "Rh", "Rh", "Rh", "Rh", "Rh", "Rh", "Rh", "Rh", "Rh", "Rh", "Rh", "Rh", "Rh", "Rh", "Rh", "Rh", "Rh", "Rh", "Rh", "Rh", "Rh", "Rh", "Rh", "Rh", "Mo", "Rh", "Rh", "Rh", "Rh", "Rh", "Rh", "Rh", "Rh", "Rh", "Rh", "Rh", "Rh", "Rh", "Rh", "Rh", "Rh", "Rh", "Rh", "Rh", "Rh", "Rh", "Rh", "Rh", "Rh", "Rh", "Rh", "Rh", "Rh", "Rh", "Rh", "Rh"], "cell": [[8.060381, 0.0, 0.0], [0.0, 8.060381, 0.0], [0.0, 0.0, 20.782022]], "positions": [[3.334148, 7.605527, 16.066007], [4.702941, 1.883762, 16.614987], [3.372839, 4.074055, 17.344031], [4.702941, 6.305028, 17.982911], [3.362167, 0.498988, 18.559335], [4.702941, 2.701051, 19.204594], [3.371461, 4.924753, 19.867331], [4.702941, 7.210473, 20.457729], [0.672751, 1.382718, 0.340319], [2.012965, 3.594926, 0.96355], [0.672751, 5.845171, 1.54252], [2.016589, 0.027829, 2.207106], [0.672751, 2.203656, 2.885576], [2.014919, 4.554515, 3.470452], [0.672751, 6.706814, 4.018939], [2.016936, 2.671382, 5.106746], [2.035596, 5.408803, 15.506298], [3.351884, 1.389293, 14.399258], [2.008315, 3.54995, 13.835118], [3.36539, 5.881597, 13.27272], [2.016977, 8.067163, 12.595618], [3.359121, 2.262389, 11.938541], [2.014223, 4.510152, 11.347033], [3.359953, 6.725085, 10.708869], [2.017861, 0.889631, 10.066299], [3.359878, 3.167151, 9.453436], [2.015992, 5.390782, 8.803186], [3.359851, 7.607305, 8.167096], [2.017216, 1.796646, 7.578904], [3.359254, 4.047567, 6.921741], [2.015065, 6.229385, 6.241548], [3.360272, 0.515004, 5.664995], [6.071734, 7.605527, 16.066007], [7.374552, 1.895519, 16.627187], [6.033043, 4.074055, 17.344031], [7.409308, 6.325694, 17.958769], [6.043716, 0.498988, 18.559335], [7.393298, 2.712249, 19.20074], [6.034422, 4.924753, 19.867331], [7.394984, 7.216026, 20.448466], [3.355077, 1.369945, 0.324578], [4.702941, 3.586713, 0.972029], [3.358537, 5.846691, 1.553019], [4.702941, 0.029077, 2.210057], [3.361344, 2.214087, 2.883382], [4.702941, 4.551654, 3.469582], [3.359575, 6.709452, 4.022218], [4.702941, 2.672104, 5.111592], [4.702941, 5.436821, 15.511877], [6.053999, 1.389293, 14.399258], [4.702941, 3.539244, 13.872357], [6.040493, 5.881597, 13.27272], [4.702941, 8.065884, 12.594454], [6.046761, 2.262389, 11.938541], [4.702941, 4.509675, 11.352335], [6.04593, 6.725085, 10.708869], [4.702941, 0.889084, 10.065439], [6.046004, 3.167151, 9.453436], [4.702941, 5.388565, 8.804157], [6.046031, 7.607305, 8.167096], [4.702941, 1.799351, 7.584153], [6.046629, 4.047567, 6.921741], [4.702941, 6.227964, 6.243139], [6.04561, 0.515004, 5.664995], [0.672751, 7.503963, 15.993514], [2.031331, 1.895519, 16.627187], [0.672751, 4.05161, 17.318262], [1.996574, 6.325694, 17.958769], [0.672751, 0.501028, 18.485569], [2.012584, 2.712249, 19.20074], [0.672751, 4.938159, 19.842778], [2.010899, 7.216026, 20.448466], [6.050806, 1.369945, 0.324578], [7.392918, 3.594926, 0.96355], [6.047345, 5.846691, 1.553019], [7.389294, 0.027829, 2.207106], [6.044538, 2.214087, 2.883382], [7.390963, 4.554515, 3.470452], [6.046307, 6.709452, 4.022218], [7.388946, 2.671382, 5.106746], [7.370287, 5.408803, 15.506298], [0.672751, 1.351353, 14.430552], [7.397568, 3.54995, 13.835118], [0.672751, 5.893809, 13.297763], [7.388906, 8.067163, 12.595618], [0.672751, 2.251181, 11.920969], [7.391659, 4.510152, 11.347033], [0.672751, 6.724474, 10.717014], [7.388021, 0.889631, 10.066299], [0.672751, 3.166909, 9.446808], [7.389891, 5.390782, 8.803186], [0.672751, 7.607749, 8.171775], [7.388666, 1.796646, 7.578904], [0.672751, 4.045404, 6.923392], [7.390818, 6.229385, 6.241548], [0.672751, 0.513524, 5.664822]]}}, {"cell": "clean Σ5(100) twist boundary", "k_mesh": [4, 4, 2], "energy_eV": -641516.1895458375, "stress_GPa": [[0.8023, 0.0, -0.0], [0.0, 0.8023, -0.0], [-0.0, -0.0, -0.1472]], "total_site_moment_bohr_magnetons": 0.0, "start_made_by": "relaxation in the learned potential PET-OMat", "start_angstrom": {"symbols": ["Rh", "Rh", "Rh", "Rh", "Rh", "Rh", "Rh", "Rh", "Rh", "Rh", "Rh", "Rh", "Rh", "Rh", "Rh", "Rh", "Rh", "Rh", "Rh", "Rh", "Rh", "Rh", "Rh", "Rh", "Rh", "Rh", "Rh", "Rh", "Rh", "Rh", "Rh", "Rh", "Rh", "Rh", "Rh", "Rh", "Rh", "Rh", "Rh", "Rh", "Rh", "Rh", "Rh", "Rh", "Rh", "Rh", "Rh", "Rh", "Rh", "Rh", "Rh", "Rh", "Rh", "Rh", "Rh", "Rh", "Rh", "Rh", "Rh", "Rh", "Rh", "Rh", "Rh", "Rh", "Rh", "Rh", "Rh", "Rh", "Rh", "Rh", "Rh", "Rh", "Rh", "Rh", "Rh", "Rh", "Rh", "Rh", "Rh", "Rh", "Rh", "Rh", "Rh", "Rh", "Rh", "Rh", "Rh", "Rh", "Rh", "Rh", "Rh", "Rh", "Rh", "Rh", "Rh", "Rh", "Rh", "Rh", "Rh", "Rh"], "cell": [[8.060381, -2.686794, 0.0], [2.686794, 8.060381, 0.0], [0.0, 0.0, 19.503282]], "positions": [[8.083359, 2.701958, 15.791338], [2.668111, 2.695696, 15.791338], [2.692072, 5.36479, 15.791338], [8.062528, -2.67476, 15.519738], [8.059397, 0.032864, 15.791338], [9.422802, 4.045449, 17.599945], [4.035563, 4.025347, 17.599945], [6.715907, 1.372307, 17.599945], [1.328668, 1.352205, 17.599945], [1.345544, 4.042224, 17.627482], [0.002148, 0.012033, 0.010569], [8.048191, 0.004111, 0.010569], [8.054606, 2.713164, 0.010569], [2.696864, 2.68449, 0.010569], [2.703279, 5.393543, 0.010569], [1.328668, 1.352205, 1.924476], [1.345544, 4.042224, 1.896938], [9.422802, 4.045449, 1.924476], [4.035563, 4.025347, 1.924476], [6.715907, 1.372307, 1.924476], [2.668111, 2.695696, 3.733082], [2.692072, 5.36479, 3.733082], [5.375735, 2.698827, 4.004682], [8.059397, 0.032864, 3.733082], [8.083359, 2.701958, 3.733082], [2.972624, 6.206444, 13.484723], [7.778846, -0.80879, 13.484723], [7.241705, 2.98251, 13.484723], [9.405925, 1.35543, 13.756323], [3.509765, 2.415144, 13.484723], [7.537876, 1.098317, 11.676117], [1.602657, 2.174174, 11.676117], [9.148812, 3.22348, 11.676117], [3.213594, 4.299337, 11.676117], [5.375735, 2.698827, 11.64858], [9.405925, 1.35543, 9.76221], [3.480039, 2.423431, 9.76221], [2.964337, 6.176718, 9.76221], [7.787133, -0.779064, 9.76221], [7.271431, 2.974223, 9.76221], [3.213594, 4.299337, 7.848304], [8.062528, -2.67476, 7.875841], [7.537876, 1.098317, 7.848304], [1.602657, 2.174174, 7.848304], [9.148812, 3.22348, 7.848304], [7.778846, -0.80879, 6.039697], [7.241705, 2.98251, 6.039697], [9.405925, 1.35543, 5.768097], [3.509765, 2.415144, 6.039697], [2.972624, 6.206444, 6.039697], [2.709772, 0.015165, 15.791338], [8.041698, 5.382489, 15.791338], [5.378866, -0.008797, 15.791338], [5.375735, 2.698827, 15.519738], [5.372603, 5.406451, 15.791338], [4.049214, 1.358655, 17.599945], [6.722357, -1.34824, 17.599945], [4.029113, 6.745894, 17.599945], [6.702255, 4.038999, 17.599945], [4.032338, -1.331364, 17.627482], [5.375735, 2.698827, 0.010569], [5.361397, 5.377698, 0.010569], [2.681018, 0.026371, 0.010569], [8.070451, 5.371283, 0.010569], [5.390072, 0.019956, 0.010569], [6.702255, 4.038999, 1.924476], [4.032338, -1.331364, 1.896938], [4.049214, 1.358655, 1.924476], [6.722357, -1.34824, 1.924476], [4.029113, 6.745894, 1.924476], [8.041698, 5.382489, 3.733082], [5.378866, -0.008797, 3.733082], [8.062528, -2.67476, 4.004682], [5.372603, 5.406451, 3.733082], [2.709772, 0.015165, 3.733082], [5.659418, 0.832857, 13.484723], [5.092052, 4.564797, 13.484723], [1.868117, 0.295716, 13.484723], [4.032338, -1.331364, 13.756323], [8.883352, 5.101938, 13.484723], [4.851082, 6.471904, 11.676117], [6.976245, 4.860968, 11.676117], [3.775225, 0.536686, 11.676117], [5.900388, -1.07425, 11.676117], [8.062528, -2.67476, 11.64858], [4.032338, -1.331364, 9.76221], [8.853626, 5.110225, 9.76221], [5.65113, 0.803131, 9.76221], [5.100339, 4.594523, 9.76221], [1.897844, 0.287429, 9.76221], [5.900388, -1.07425, 7.848304], [5.375735, 2.698827, 7.875841], [4.851082, 6.471904, 7.848304], [6.976245, 4.860968, 7.848304], [3.775225, 0.536686, 7.848304], [5.092052, 4.564797, 6.039697], [1.868117, 0.295716, 6.039697], [4.032338, -1.331364, 5.768097], [8.883352, 5.101938, 6.039697], [5.659418, 0.832857, 6.039697]]}, "relaxed_by_dft_angstrom": {"symbols": ["Rh", "Rh", "Rh", "Rh", "Rh", "Rh", "Rh", "Rh", "Rh", "Rh", "Rh", "Rh", "Rh", "Rh", "Rh", "Rh", "Rh", "Rh", "Rh", "Rh", "Rh", "Rh", "Rh", "Rh", "Rh", "Rh", "Rh", "Rh", "Rh", "Rh", "Rh", "Rh", "Rh", "Rh", "Rh", "Rh", "Rh", "Rh", "Rh", "Rh", "Rh", "Rh", "Rh", "Rh", "Rh", "Rh", "Rh", "Rh", "Rh", "Rh", "Rh", "Rh", "Rh", "Rh", "Rh", "Rh", "Rh", "Rh", "Rh", "Rh", "Rh", "Rh", "Rh", "Rh", "Rh", "Rh", "Rh", "Rh", "Rh", "Rh", "Rh", "Rh", "Rh", "Rh", "Rh", "Rh", "Rh", "Rh", "Rh", "Rh", "Rh", "Rh", "Rh", "Rh", "Rh", "Rh", "Rh", "Rh", "Rh", "Rh", "Rh", "Rh", "Rh", "Rh", "Rh", "Rh", "Rh", "Rh", "Rh", "Rh"], "cell": [[8.060381, -2.686794, 0.0], [2.686794, 8.060381, 0.0], [0.0, 0.0, 19.503282]], "positions": [[8.09272, 2.694908, 15.78222], [2.65875, 2.702746, 15.78222], [2.685023, 5.35543, 15.78222], [8.062528, -2.674761, 15.528626], [8.066447, 0.042224, 15.78222], [9.417969, 4.045945, 17.601695], [4.03606, 4.030181, 17.601695], [6.71541, 1.367473, 17.601695], [1.333501, 1.351709, 17.601695], [1.345544, 4.042224, 17.639641], [0.002147, 0.012033, 0.010569], [8.04953, 7.3e-05, 0.010569], [8.050569, 2.711825, 0.010569], [2.700901, 2.685829, 0.010569], [2.701939, 5.397581, 0.010569], [1.333501, 1.351709, 1.922726], [1.345544, 4.042224, 1.884779], [9.417969, 4.045945, 1.922726], [4.03606, 4.030181, 1.922726], [6.71541, 1.367473, 1.922726], [2.65875, 2.702746, 3.7422], [2.685023, 5.35543, 3.7422], [5.375735, 2.698827, 3.995795], [8.066447, 0.042224, 3.7422], [8.09272, 2.694908, 3.7422], [2.9726, 6.218163, 13.493841], [7.778869, -0.820509, 13.493841], [7.229986, 2.982486, 13.493841], [9.405925, 1.35543, 13.747436], [3.521483, 2.415168, 13.493841], [7.535373, 1.094152, 11.674367], [1.606822, 2.171672, 11.674367], [9.144648, 3.225982, 11.674367], [3.216097, 4.303502, 11.674367], [5.375735, 2.698827, 11.63642], [9.405925, 1.35543, 9.76221], [3.477612, 2.426925, 9.76221], [2.960843, 6.174292, 9.76221], [7.790626, -0.776638, 9.76221], [7.273857, 2.970729, 9.76221], [3.216097, 4.303502, 7.850054], [8.062528, -2.674761, 7.888], [7.535373, 1.094152, 7.850054], [1.606822, 2.171672, 7.850054], [9.144648, 3.225982, 7.850054], [7.778869, -0.820509, 6.030579], [7.229986, 2.982486, 6.030579], [9.405925, 1.35543, 5.776985], [3.521483, 2.415168, 6.030579], [2.9726, 6.218163, 6.030579], [2.719132, 0.008115, 15.78222], [8.032337, 5.389539, 15.78222], [5.371816, -0.018158, 15.78222], [5.375735, 2.698827, 15.528626], [5.379654, 5.415812, 15.78222], [4.044381, 1.359152, 17.601695], [6.722853, -1.343407, 17.601695], [4.028616, 6.741061, 17.601695], [6.707088, 4.038502, 17.601695], [4.032338, -1.331364, 17.639641], [5.375735, 2.698827, 0.010569], [5.362737, 5.373661, 0.010569], [2.676981, 0.025032, 0.010569], [8.074489, 5.372622, 0.010569], [5.388733, 0.023993, 0.010569], [6.707088, 4.038502, 1.922726], [4.032338, -1.331364, 1.884779], [4.044381, 1.359152, 1.922726], [6.722853, -1.343407, 1.922726], [4.028616, 6.741061, 1.922726], [8.032337, 5.389539, 3.7422], [5.371816, -0.018158, 3.7422], [8.062528, -2.674761, 3.995795], [5.379654, 5.415812, 3.7422], [2.719132, 0.008115, 3.7422], [5.659394, 0.844576, 13.493841], [5.092076, 4.553078, 13.493841], [1.856399, 0.295693, 13.493841], [4.032338, -1.331364, 13.747436], [8.895071, 5.101961, 13.493841], [4.84858, 6.46774, 11.674367], [6.98041, 4.858465, 11.674367], [3.77106, 0.539189, 11.674367], [5.90289, -1.070086, 11.674367], [8.062528, -2.674761, 11.63642], [4.032338, -1.331364, 9.76221], [8.8512, 5.113719, 9.76221], [5.647637, 0.800705, 9.76221], [5.103833, 4.596949, 9.76221], [1.90027, 0.283935, 9.76221], [5.90289, -1.070086, 7.850054], [5.375735, 2.698827, 7.888], [4.84858, 6.46774, 7.850054], [6.98041, 4.858465, 7.850054], [3.77106, 0.539189, 7.850054], [5.092076, 4.553078, 6.030579], [1.856399, 0.295693, 6.030579], [4.032338, -1.331364, 5.776985], [8.895071, 5.101961, 6.030579], [5.659394, 0.844576, 6.030579]]}}, {"cell": "Σ5(100) twist boundary with one Mo", "site": "in place of one Rh, 0.1 Å from site 3, with like sites only 2.67 Å apart, 12 neighbours at 2.60–2.74 Å and the next at 3.76", "energy_from_the_grain_eV": -0.175, "k_mesh": [4, 4, 2], "energy_eV": -640069.7159523133, "stress_GPa": [[0.4872, 0.0148, 0.0407], [0.0148, 0.4459, -0.1479], [0.0407, -0.1479, -0.2991]], "total_site_moment_bohr_magnetons": 0.0, "start_made_by": "relaxation in the learned potential PET-OMat", "start_angstrom": {"symbols": ["Rh", "Rh", "Rh", "Rh", "Rh", "Rh", "Rh", "Rh", "Rh", "Rh", "Rh", "Rh", "Rh", "Rh", "Rh", "Rh", "Rh", "Mo", "Rh", "Rh", "Rh", "Rh", "Rh", "Rh", "Rh", "Rh", "Rh", "Rh", "Rh", "Rh", "Rh", "Rh", "Rh", "Rh", "Rh", "Rh", "Rh", "Rh", "Rh", "Rh", "Rh", "Rh", "Rh", "Rh", "Rh", "Rh", "Rh", "Rh", "Rh", "Rh", "Rh", "Rh", "Rh", "Rh", "Rh", "Rh", "Rh", "Rh", "Rh", "Rh", "Rh", "Rh", "Rh", "Rh", "Rh", "Rh", "Rh", "Rh", "Rh", "Rh", "Rh", "Rh", "Rh", "Rh", "Rh", "Rh", "Rh", "Rh", "Rh", "Rh", "Rh", "Rh", "Rh", "Rh", "Rh", "Rh", "Rh", "Rh", "Rh", "Rh", "Rh", "Rh", "Rh", "Rh", "Rh", "Rh", "Rh", "Rh", "Rh", "Rh"], "cell": [[8.060381, -2.686794, 0.0], [2.686794, 8.060381, 0.0], [0.0, 0.0, 19.503282]], "positions": [[8.09749, 2.683473, 15.786832], [2.659086, 2.685969, 15.783475], [2.693362, 5.342818, 15.782241], [8.066396, -2.680641, 15.536679], [8.073298, 0.033047, 15.786612], [9.425242, 4.034526, 17.59852], [4.055184, 4.007593, 17.592226], [6.711679, 1.345399, 17.593571], [1.346325, 1.349855, 17.599014], [1.353572, 4.032305, 17.645571], [0.002771, -0.012171, 0.018059], [8.056043, -0.011683, 0.017177], [8.070538, 2.710954, 0.027407], [2.706421, 2.669432, 0.014596], [2.697133, 5.391391, 0.025468], [1.34113, 1.315819, 1.9238], [1.350114, 4.04565, 1.886067], [9.427985, 4.019175, 1.984683], [4.026811, 4.013741, 1.930416], [6.718075, 1.37031, 1.924781], [2.653901, 2.671493, 3.743876], [2.693716, 5.323781, 3.761566], [5.373754, 2.704313, 4.000573], [8.07643, 0.017387, 3.732708], [8.084286, 2.65219, 3.746061], [2.967114, 6.236289, 13.499039], [7.772941, -0.80357, 13.495487], [7.225463, 3.001825, 13.502661], [9.403605, 1.368621, 13.749771], [3.518386, 2.436488, 13.49272], [7.5299, 1.113628, 11.679273], [1.602621, 2.191739, 11.67914], [9.139781, 3.245524, 11.679068], [3.210054, 4.323809, 11.67818], [5.37264, 2.719948, 11.639996], [9.400115, 1.378208, 9.766825], [3.472738, 2.447951, 9.766298], [2.956112, 6.197203, 9.76665], [7.78566, -0.753365, 9.766899], [7.269832, 2.990329, 9.766195], [3.2091, 4.325853, 7.854487], [8.058121, -2.648164, 7.891346], [7.529066, 1.116506, 7.85302], [1.601091, 2.194919, 7.853662], [9.139566, 3.248635, 7.853777], [7.773101, -0.799862, 6.034531], [7.223734, 3.016744, 6.039603], [9.396881, 1.370033, 5.782678], [3.518724, 2.43991, 6.038246], [2.965055, 6.244165, 6.038497], [2.725306, -0.008494, 15.784464], [8.037454, 5.378679, 15.787588], [5.379917, -0.027354, 15.779603], [5.375961, 2.695943, 15.532679], [5.386561, 5.404449, 15.786701], [4.047206, 1.345645, 17.605889], [6.730504, -1.355551, 17.607117], [4.033627, 6.726416, 17.608257], [6.716823, 4.024083, 17.608717], [4.027885, -1.335423, 17.635493], [5.382376, 2.686038, 0.01182], [5.366309, 5.360447, 0.016655], [2.685505, 0.005469, 0.016724], [8.090239, 5.351958, 0.014268], [5.399494, 0.010274, 0.012354], [6.734714, 4.03144, 1.923241], [4.064508, -1.348395, 1.887742], [4.051161, 1.341982, 1.926751], [6.734945, -1.38613, 1.929015], [4.010013, 6.721579, 1.935693], [8.036977, 5.372641, 3.742209], [5.387306, -0.028429, 3.750692], [8.066917, -2.689361, 3.965719], [5.39477, 5.407766, 3.741393], [2.735248, -0.014987, 3.747687], [5.653824, 0.863777, 13.497072], [5.087334, 4.572248, 13.494186], [1.853448, 0.315958, 13.502947], [4.034546, -1.317077, 13.753677], [8.891827, 5.12104, 13.494383], [4.842781, 6.488061, 11.679812], [6.976683, 4.877568, 11.678821], [3.766582, 0.559234, 11.678759], [5.8975, -1.051373, 11.677649], [8.058397, -2.654195, 11.640711], [4.026719, -1.308915, 9.769176], [8.847265, 5.13437, 9.766677], [5.64132, 0.823154, 9.766422], [5.099139, 4.619792, 9.767931], [1.895221, 0.305367, 9.769226], [5.897965, -1.046357, 7.853322], [5.371561, 2.724936, 7.893991], [4.840995, 6.490306, 7.857127], [6.976944, 4.885011, 7.856556], [3.766669, 0.564679, 7.858344], [5.08552, 4.576865, 6.036929], [1.855948, 0.319225, 6.036486], [4.014861, -1.297635, 5.810642], [8.891465, 5.127896, 6.037239], [5.653602, 0.869967, 6.032273]]}, "relaxed_by_dft_angstrom": {"symbols": ["Rh", "Rh", "Rh", "Rh", "Rh", "Rh", "Rh", "Rh", "Rh", "Rh", "Rh", "Rh", "Rh", "Rh", "Rh", "Rh", "Rh", "Mo", "Rh", "Rh", "Rh", "Rh", "Rh", "Rh", "Rh", "Rh", "Rh", "Rh", "Rh", "Rh", "Rh", "Rh", "Rh", "Rh", "Rh", "Rh", "Rh", "Rh", "Rh", "Rh", "Rh", "Rh", "Rh", "Rh", "Rh", "Rh", "Rh", "Rh", "Rh", "Rh", "Rh", "Rh", "Rh", "Rh", "Rh", "Rh", "Rh", "Rh", "Rh", "Rh", "Rh", "Rh", "Rh", "Rh", "Rh", "Rh", "Rh", "Rh", "Rh", "Rh", "Rh", "Rh", "Rh", "Rh", "Rh", "Rh", "Rh", "Rh", "Rh", "Rh", "Rh", "Rh", "Rh", "Rh", "Rh", "Rh", "Rh", "Rh", "Rh", "Rh", "Rh", "Rh", "Rh", "Rh", "Rh", "Rh", "Rh", "Rh", "Rh", "Rh"], "cell": [[8.060381, -2.686794, 0.0], [2.686794, 8.060381, 0.0], [0.0, 0.0, 19.503282]], "positions": [[8.093538, 2.679951, 15.787756], [2.660847, 2.680842, 15.781621], [2.694853, 5.341826, 15.78189], [8.067772, -2.681567, 15.54252], [8.073207, 0.029144, 15.790044], [9.424595, 4.032144, 17.601966], [4.055733, 4.005416, 17.591493], [6.711138, 1.341515, 17.593701], [1.347075, 1.349161, 17.597479], [1.354244, 4.032912, 17.644272], [0.001326, -0.017652, 0.022398], [8.056028, -0.016216, 0.017428], [8.070114, 2.708743, 0.027063], [2.703469, 2.664712, 0.013731], [2.693983, 5.388436, 0.024068], [1.333595, 1.314806, 1.926931], [1.346998, 4.044128, 1.888636], [9.436646, 4.015568, 1.990871], [4.024164, 4.011891, 1.929142], [6.722746, 1.369487, 1.923304], [2.658094, 2.66707, 3.743559], [2.695246, 5.321476, 3.764866], [5.37467, 2.69863, 3.992068], [8.074421, 0.016808, 3.734269], [8.081761, 2.65547, 3.744283], [2.965878, 6.237755, 13.50074], [7.773794, -0.800332, 13.496211], [7.22777, 3.004265, 13.502001], [9.403396, 1.372392, 13.74793], [3.517409, 2.442653, 13.490651], [7.529841, 1.115897, 11.679076], [1.602811, 2.193501, 11.678344], [9.140069, 3.248899, 11.677309], [3.210688, 4.327218, 11.677662], [5.372595, 2.722655, 11.640837], [9.40009, 1.380681, 9.766518], [3.472011, 2.449802, 9.766157], [2.956607, 6.198802, 9.765484], [7.785843, -0.74991, 9.767292], [7.269022, 2.993961, 9.765433], [3.209482, 4.32557, 7.854692], [8.057512, -2.644681, 7.890577], [7.529435, 1.122435, 7.851227], [1.599311, 2.195989, 7.853578], [9.140766, 3.251817, 7.853795], [7.773367, -0.796038, 6.036119], [7.226264, 3.02349, 6.03881], [9.398766, 1.370611, 5.790525], [3.517762, 2.44048, 6.037835], [2.964423, 6.243249, 6.039811], [2.725728, -0.009851, 15.784761], [8.037847, 5.376215, 15.790299], [5.381841, -0.026847, 15.777813], [5.375731, 2.694339, 15.531163], [5.385756, 5.40052, 15.789234], [4.047059, 1.342324, 17.606402], [6.729855, -1.360623, 17.608656], [4.030604, 6.725383, 17.609064], [6.718681, 4.020413, 17.611504], [4.025639, -1.33622, 17.632213], [5.382242, 2.684661, 0.012055], [5.363959, 5.358806, 0.016172], [2.683977, 0.000874, 0.018894], [8.091475, 5.348263, 0.014297], [5.401828, 0.006659, 0.012589], [6.731702, 4.030991, 1.922066], [4.065525, -1.353877, 1.889202], [4.050563, 1.337677, 1.923395], [6.735928, -1.389036, 1.930379], [4.010166, 6.715027, 1.934794], [8.035859, 5.370392, 3.742995], [5.38589, -0.02717, 3.749339], [8.068805, -2.691787, 3.962053], [5.39372, 5.400225, 3.740191], [2.734391, -0.016909, 3.746293], [5.652375, 0.865515, 13.496709], [5.087659, 4.578887, 13.49367], [1.857418, 0.319047, 13.503117], [4.036783, -1.313931, 13.746839], [8.890733, 5.124035, 13.495187], [4.842412, 6.490998, 11.680181], [6.976858, 4.880318, 11.679435], [3.767561, 0.561253, 11.677332], [5.898823, -1.048006, 11.676267], [8.058137, -2.651548, 11.642967], [4.02707, -1.307848, 9.767197], [8.848706, 5.137227, 9.766609], [5.641089, 0.826243, 9.76579], [5.098619, 4.621339, 9.767459], [1.894596, 0.306868, 9.768586], [5.898571, -1.043951, 7.854039], [5.37038, 2.72603, 7.890289], [4.840965, 6.493336, 7.857086], [6.975433, 4.887979, 7.858719], [3.766999, 0.567655, 7.858925], [5.082803, 4.58158, 6.03635], [1.859612, 0.318109, 6.034873], [4.019064, -1.298012, 5.809706], [8.888915, 5.134067, 6.041051], [5.654456, 0.870578, 6.03068]]}}, {"cell": "Σ5(100) twist boundary with one Mo", "site": "in place of one Rh, 0.0 Å from site 1, with like sites only 2.46 Å apart, 10 neighbours at 2.42–2.78 Å and the next at 3.45", "energy_from_the_grain_eV": 0.046, "k_mesh": [4, 4, 2], "energy_eV": -640069.4946103727, "stress_GPa": [[0.5231, 0.0003, -0.1653], [0.0003, 0.5004, 0.0111], [-0.1653, 0.0111, -0.3738]], "total_site_moment_bohr_magnetons": 0.0, "start_made_by": "relaxation in the learned potential PET-OMat", "start_angstrom": {"symbols": ["Rh", "Rh", "Rh", "Rh", "Rh", "Rh", "Rh", "Rh", "Rh", "Rh", "Rh", "Rh", "Rh", "Rh", "Rh", "Rh", "Rh", "Rh", "Rh", "Rh", "Rh", "Rh", "Rh", "Rh", "Rh", "Rh", "Rh", "Rh", "Rh", "Rh", "Rh", "Rh", "Rh", "Rh", "Rh", "Rh", "Rh", "Rh", "Rh", "Rh", "Rh", "Rh", "Rh", "Rh", "Rh", "Rh", "Rh", "Rh", "Rh", "Rh", "Rh", "Rh", "Rh", "Rh", "Rh", "Rh", "Rh", "Rh", "Rh", "Rh", "Rh", "Rh", "Rh", "Rh", "Rh", "Rh", "Rh", "Rh", "Rh", "Rh", "Rh", "Rh", "Rh", "Rh", "Mo", "Rh", "Rh", "Rh", "Rh", "Rh", "Rh", "Rh", "Rh", "Rh", "Rh", "Rh", "Rh", "Rh", "Rh", "Rh", "Rh", "Rh", "Rh", "Rh", "Rh", "Rh", "Rh", "Rh", "Rh", "Rh"], "cell": [[8.060381, -2.686794, 0.0], [2.686794, 8.060381, 0.0], [0.0, 0.0, 19.503282]], "positions": [[8.090627, 2.69687, 15.782874], [2.656905, 2.703516, 15.782394], [2.679779, 5.361908, 15.785918], [8.058295, -2.671702, 15.53192], [8.06428, 0.043762, 15.787544], [9.414433, 4.050771, 17.604456], [4.033585, 4.032568, 17.60101], [6.711369, 1.367927, 17.603019], [1.330375, 1.353198, 17.60711], [1.341963, 4.041921, 17.638078], [-0.000415, 0.01276, 0.014494], [8.031942, 0.01645, 0.000409], [8.047612, 2.713361, 0.014526], [2.698569, 2.688853, 0.011631], [2.684634, 5.380537, -0.007568], [1.338131, 1.34811, 1.935129], [1.349799, 4.045914, 1.88676], [9.414, 4.050662, 1.922581], [4.030654, 4.035413, 1.930081], [6.706696, 1.363267, 1.930864], [2.647736, 2.694595, 3.756973], [2.680764, 5.376261, 3.749024], [5.365397, 2.670703, 4.002507], [8.078381, 0.045032, 3.752311], [8.08789, 2.696599, 3.739203], [2.977514, 6.223596, 13.498775], [7.782513, -0.815612, 13.49723], [7.231862, 2.988768, 13.497877], [9.407629, 1.360253, 13.751868], [3.524378, 2.420919, 13.496779], [7.538026, 1.099883, 11.680311], [1.609904, 2.176605, 11.678891], [9.150322, 3.228288, 11.680502], [3.220348, 4.308006, 11.681166], [5.379477, 2.705077, 11.64141], [9.410621, 1.363494, 9.770401], [3.481917, 2.43189, 9.767554], [2.965708, 6.180841, 9.768337], [7.795792, -0.771517, 9.768397], [7.279836, 2.974549, 9.770313], [3.223697, 4.311127, 7.858681], [8.056462, -2.670562, 7.897755], [7.541355, 1.098123, 7.856133], [1.61086, 2.186585, 7.863368], [9.151339, 3.231271, 7.852597], [7.786598, -0.814503, 6.038815], [7.233546, 2.986453, 6.033072], [9.417129, 1.361294, 5.786609], [3.535611, 2.418874, 6.042587], [2.98415, 6.222122, 6.038485], [2.716338, 0.00932, 15.787162], [8.025408, 5.390829, 15.786675], [5.368476, -0.018413, 15.783876], [5.375273, 2.696451, 15.534104], [5.375169, 5.419084, 15.783444], [4.041843, 1.361947, 17.606905], [6.719189, -1.341105, 17.605447], [4.023895, 6.742717, 17.607526], [6.702978, 4.040881, 17.602784], [4.028102, -1.329147, 17.646265], [5.382396, 2.718226, -0.003276], [5.35444, 5.377619, 0.015246], [2.671778, 0.02861, 0.002263], [8.083758, 5.364174, 0.00147], [5.383438, 0.028848, 0.014719], [6.696764, 4.036735, 1.922092], [4.017435, -1.322217, 1.88965], [4.024877, 1.348289, 1.942496], [6.717458, -1.339432, 1.923945], [4.03738, 6.769073, 1.949541], [8.015978, 5.387313, 3.74661], [5.347372, -0.024188, 3.75701], [8.101276, -2.665003, 3.995115], [5.376847, 5.436793, 3.758304], [2.710985, 0.002005, 3.748561], [5.661843, 0.848567, 13.497578], [5.095993, 4.557803, 13.496114], [1.859232, 0.302493, 13.499214], [4.033448, -1.327555, 13.751712], [8.898566, 5.107146, 13.499432], [4.852923, 6.473257, 11.67933], [6.988091, 4.863809, 11.677761], [3.774753, 0.544384, 11.679319], [5.906467, -1.065655, 11.681325], [8.066993, -2.670076, 11.642192], [4.037003, -1.324999, 9.76666], [8.856297, 5.118673, 9.770195], [5.654341, 0.804779, 9.77049], [5.109433, 4.601461, 9.769977], [1.904085, 0.28895, 9.765196], [5.90955, -1.068027, 7.8537], [5.384324, 2.701963, 7.89956], [4.855043, 6.471107, 7.860858], [6.990468, 4.856513, 7.861225], [3.773342, 0.544436, 7.862387], [5.101779, 4.554081, 6.045482], [1.884064, 0.299809, 6.013081], [4.029442, -1.327074, 5.774242], [8.901246, 5.107261, 6.029341], [5.664401, 0.846489, 6.043373]]}, "relaxed_by_dft_angstrom": {"symbols": ["Rh", "Rh", "Rh", "Rh", "Rh", "Rh", "Rh", "Rh", "Rh", "Rh", "Rh", "Rh", "Rh", "Rh", "Rh", "Rh", "Rh", "Rh", "Rh", "Rh", "Rh", "Rh", "Rh", "Rh", "Rh", "Rh", "Rh", "Rh", "Rh", "Rh", "Rh", "Rh", "Rh", "Rh", "Rh", "Rh", "Rh", "Rh", "Rh", "Rh", "Rh", "Rh", "Rh", "Rh", "Rh", "Rh", "Rh", "Rh", "Rh", "Rh", "Rh", "Rh", "Rh", "Rh", "Rh", "Rh", "Rh", "Rh", "Rh", "Rh", "Rh", "Rh", "Rh", "Rh", "Rh", "Rh", "Rh", "Rh", "Rh", "Rh", "Rh", "Rh", "Rh", "Rh", "Mo", "Rh", "Rh", "Rh", "Rh", "Rh", "Rh", "Rh", "Rh", "Rh", "Rh", "Rh", "Rh", "Rh", "Rh", "Rh", "Rh", "Rh", "Rh", "Rh", "Rh", "Rh", "Rh", "Rh", "Rh", "Rh"], "cell": [[8.060381, -2.686794, 0.0], [2.686794, 8.060381, 0.0], [0.0, 0.0, 19.503282]], "positions": [[8.085834, 2.700358, 15.782131], [2.653893, 2.702953, 15.78235], [2.676976, 5.361684, 15.786759], [8.055359, -2.669987, 15.538405], [8.054664, 0.043208, 15.788051], [9.413519, 4.049617, 17.601042], [4.028958, 4.032789, 17.601744], [6.703176, 1.372722, 17.60004], [1.326231, 1.35354, 17.607502], [1.332075, 4.039546, 17.633506], [-0.002454, 0.013548, 0.015175], [8.025514, 0.019399, -0.000781], [8.043622, 2.714714, 0.01345], [2.692, 2.687355, 0.014377], [2.679768, 5.378806, -0.009586], [1.332858, 1.350223, 1.935171], [1.345727, 4.043973, 1.887779], [9.411551, 4.051093, 1.923975], [4.025921, 4.03527, 1.929112], [6.703796, 1.367926, 1.93007], [2.651677, 2.699388, 3.755899], [2.677125, 5.382161, 3.748939], [5.359265, 2.657389, 3.991952], [8.077381, 0.042843, 3.753341], [8.084851, 2.697953, 3.739911], [2.979832, 6.221884, 13.500509], [7.787868, -0.815102, 13.495382], [7.237102, 2.987267, 13.49503], [9.409365, 1.359659, 13.747589], [3.526437, 2.420992, 13.498012], [7.542777, 1.098578, 11.681545], [1.614101, 2.175439, 11.678538], [9.15405, 3.226765, 11.679042], [3.224655, 4.30761, 11.679997], [5.382763, 2.703348, 11.642904], [9.415235, 1.362146, 9.768569], [3.485818, 2.429714, 9.768027], [2.969122, 6.181121, 9.767335], [7.800227, -0.773006, 9.766887], [7.284594, 2.973254, 9.770047], [3.230624, 4.310119, 7.85925], [8.062682, -2.670955, 7.891374], [7.544849, 1.098892, 7.855615], [1.61253, 2.186504, 7.862557], [9.156047, 3.230529, 7.849558], [7.791336, -0.811131, 6.04066], [7.236626, 2.98658, 6.032611], [9.419715, 1.35929, 5.789825], [3.536888, 2.42239, 6.047185], [2.990932, 6.218482, 6.039351], [2.710702, 0.011469, 15.789103], [8.025162, 5.39485, 15.786013], [5.364378, -0.013921, 15.787454], [5.371986, 2.699951, 15.541081], [5.371903, 5.420718, 15.783474], [4.036165, 1.36439, 17.609423], [6.714888, -1.339511, 17.607347], [4.021243, 6.742696, 17.610142], [6.702174, 4.046351, 17.600819], [4.024217, -1.325932, 17.647036], [5.378239, 2.720019, -0.001942], [5.351611, 5.378661, 0.017032], [2.67019, 0.03039, 0.009525], [8.08095, 5.362894, 0.001021], [5.378318, 0.030271, 0.018963], [6.694051, 4.042007, 1.924199], [4.013431, -1.323676, 1.892561], [4.026667, 1.350771, 1.950366], [6.712904, -1.339971, 1.920264], [4.026404, 6.767087, 1.946608], [8.000368, 5.390659, 3.753084], [5.350385, -0.025842, 3.75427], [8.095515, -2.662905, 3.988253], [5.367166, 5.43996, 3.760582], [2.69008, -0.001864, 3.739584], [5.666594, 0.846496, 13.499257], [5.100596, 4.557969, 13.495627], [1.864558, 0.300087, 13.49853], [4.036667, -1.329234, 13.748833], [8.90091, 5.105862, 13.500469], [4.85526, 6.471947, 11.677957], [6.990733, 4.862708, 11.676614], [3.778151, 0.543071, 11.679864], [5.910301, -1.066107, 11.680798], [8.069689, -2.671326, 11.643622], [4.041661, -1.326428, 9.767683], [8.859835, 5.117174, 9.769342], [5.659059, 0.802385, 9.770885], [5.113145, 4.598621, 9.769397], [1.907168, 0.28813, 9.764937], [5.91492, -1.072125, 7.853816], [5.388761, 2.70053, 7.899721], [4.861467, 6.472711, 7.857541], [6.992096, 4.856658, 7.859901], [3.780316, 0.543966, 7.861645], [5.106224, 4.549576, 6.044961], [1.904962, 0.296086, 6.011664], [4.034873, -1.328687, 5.78567], [8.91025, 5.109386, 6.023926], [5.669219, 0.846271, 6.042212]]}}, {"cell": "Σ5(100) twist boundary with one Mo", "site": "in place of one Rh, 0.0 Å from site 4, 12 neighbours at 2.66–2.67 Å and the next at 3.78", "energy_from_the_grain_eV": 0.201, "k_mesh": [4, 4, 2], "energy_eV": -640069.3383063537, "stress_GPa": [[0.5094, 0.0, -0.0], [0.0, 0.5094, -0.0], [-0.0, -0.0, -0.5357]], "total_site_moment_bohr_magnetons": 0.0, "start_made_by": "relaxation in the learned potential PET-OMat", "start_angstrom": {"symbols": ["Rh", "Rh", "Rh", "Rh", "Rh", "Rh", "Rh", "Rh", "Rh", "Rh", "Rh", "Rh", "Rh", "Rh", "Rh", "Rh", "Rh", "Rh", "Rh", "Rh", "Rh", "Rh", "Rh", "Rh", "Rh", "Rh", "Rh", "Rh", "Rh", "Rh", "Rh", "Rh", "Rh", "Rh", "Rh", "Rh", "Rh", "Rh", "Rh", "Rh", "Rh", "Rh", "Rh", "Rh", "Rh", "Rh", "Rh", "Rh", "Rh", "Rh", "Rh", "Rh", "Rh", "Rh", "Rh", "Rh", "Rh", "Rh", "Rh", "Rh", "Mo", "Rh", "Rh", "Rh", "Rh", "Rh", "Rh", "Rh", "Rh", "Rh", "Rh", "Rh", "Rh", "Rh", "Rh", "Rh", "Rh", "Rh", "Rh", "Rh", "Rh", "Rh", "Rh", "Rh", "Rh", "Rh", "Rh", "Rh", "Rh", "Rh", "Rh", "Rh", "Rh", "Rh", "Rh", "Rh", "Rh", "Rh", "Rh", "Rh"], "cell": [[8.060381, -2.686794, 0.0], [2.686794, 8.060381, 0.0], [0.0, 0.0, 19.503282]], "positions": [[8.090193, 2.698278, 15.787727], [2.662711, 2.706314, 15.787727], [2.674936, 5.370174, 15.77399], [8.063245, -2.671292, 15.525722], [8.077968, 0.034418, 15.77399], [9.419358, 4.045751, 17.603782], [4.047584, 4.023632, 17.612831], [6.705321, 1.38096, 17.612831], [1.333547, 1.358841, 17.603782], [1.346261, 4.045693, 17.642428], [0.002864, 0.015502, 0.015311], [8.03016, 0.00349, 0.015311], [8.04044, 2.711064, 0.015311], [2.712464, 2.693527, 0.015311], [2.722742, 5.401102, 0.015311], [1.333547, 1.358841, 1.930123], [1.346261, 4.045693, 1.891477], [9.419358, 4.045751, 1.930123], [4.047584, 4.023632, 1.921074], [6.705321, 1.38096, 1.921074], [2.662711, 2.706314, 3.746177], [2.674936, 5.370174, 3.759914], [5.376452, 2.702296, 4.006263], [8.077968, 0.034418, 3.759914], [8.090193, 2.698278, 3.746177], [2.972341, 6.221709, 13.491121], [7.780562, -0.817118, 13.491121], [7.231576, 2.988103, 13.499412], [9.406642, 1.358899, 13.748472], [3.521327, 2.416489, 13.499412], [7.536522, 1.099206, 11.678364], [1.609275, 2.173995, 11.676984], [9.143629, 3.230596, 11.676984], [3.216383, 4.305385, 11.678364], [5.376452, 2.702296, 11.64241], [9.406642, 1.358899, 9.766952], [3.479531, 2.430289, 9.766952], [2.961412, 6.175843, 9.766952], [7.791491, -0.771252, 9.766952], [7.273373, 2.974303, 9.766952], [3.216383, 4.305385, 7.855542], [8.063245, -2.671292, 7.898896], [7.536522, 1.099206, 7.855542], [1.609275, 2.173995, 7.856921], [9.143629, 3.230596, 7.856921], [7.780562, -0.817118, 6.042783], [7.231576, 2.988103, 6.034493], [9.406642, 1.358899, 5.785434], [3.521327, 2.416489, 6.034493], [2.972341, 6.221709, 6.042783], [2.708574, 0.000779, 15.77399], [8.044329, 5.403812, 15.77399], [5.372434, -0.011445, 15.787727], [5.376452, 2.702296, 15.527643], [5.38047, 5.416037, 15.787727], [4.055116, 1.373427, 17.612831], [6.719907, -1.340609, 17.603782], [4.032996, 6.7452, 17.603782], [6.697787, 4.031164, 17.612831], [4.033055, -1.327895, 17.642428], [5.376452, 2.702296, 0.015311], [5.367683, 5.366284, 0.015311], [2.677647, 0.048587, 0.015311], [8.075258, 5.356004, 0.015311], [5.38522, 0.038308, 0.015311], [6.697787, 4.031164, 1.921074], [4.033055, -1.327895, 1.891477], [4.055116, 1.373427, 1.921074], [6.719907, -1.340609, 1.930123], [4.032996, 6.7452, 1.930123], [8.044329, 5.403812, 3.759914], [5.372434, -0.011445, 3.746177], [8.063245, -2.671292, 4.008184], [5.38047, 5.416037, 3.746177], [2.708574, 0.000779, 3.759914], [5.662259, 0.847171, 13.499412], [5.090646, 4.55742, 13.499412], [1.85704, 0.298186, 13.491121], [4.033055, -1.327895, 13.748472], [8.895865, 5.106406, 13.491121], [4.848151, 6.469473, 11.676984], [6.979542, 4.862365, 11.678364], [3.773362, 0.542227, 11.678364], [5.904752, -1.064881, 11.676984], [8.063245, -2.671292, 11.635009], [4.033055, -1.327895, 9.766952], [8.85, 5.117335, 9.766952], [5.648459, 0.805375, 9.766952], [5.104446, 4.599216, 9.766952], [1.902904, 0.287256, 9.766952], [5.904752, -1.064881, 7.856921], [5.376452, 2.702296, 7.891494], [4.848151, 6.469473, 7.856921], [6.979542, 4.862365, 7.855542], [3.773362, 0.542227, 7.855542], [5.090646, 4.55742, 6.034493], [1.85704, 0.298186, 6.042783], [4.033055, -1.327895, 5.785434], [8.895865, 5.106406, 6.042783], [5.662259, 0.847171, 6.034493]]}, "relaxed_by_dft_angstrom": {"symbols": ["Rh", "Rh", "Rh", "Rh", "Rh", "Rh", "Rh", "Rh", "Rh", "Rh", "Rh", "Rh", "Rh", "Rh", "Rh", "Rh", "Rh", "Rh", "Rh", "Rh", "Rh", "Rh", "Rh", "Rh", "Rh", "Rh", "Rh", "Rh", "Rh", "Rh", "Rh", "Rh", "Rh", "Rh", "Rh", "Rh", "Rh", "Rh", "Rh", "Rh", "Rh", "Rh", "Rh", "Rh", "Rh", "Rh", "Rh", "Rh", "Rh", "Rh", "Rh", "Rh", "Rh", "Rh", "Rh", "Rh", "Rh", "Rh", "Rh", "Rh", "Mo", "Rh", "Rh", "Rh", "Rh", "Rh", "Rh", "Rh", "Rh", "Rh", "Rh", "Rh", "Rh", "Rh", "Rh", "Rh", "Rh", "Rh", "Rh", "Rh", "Rh", "Rh", "Rh", "Rh", "Rh", "Rh", "Rh", "Rh", "Rh", "Rh", "Rh", "Rh", "Rh", "Rh", "Rh", "Rh", "Rh", "Rh", "Rh", "Rh"], "cell": [[8.060381, -2.686794, 0.0], [2.686794, 8.060381, 0.0], [0.0, 0.0, 19.503282]], "positions": [[8.092154, 2.698405, 15.788946], [2.66075, 2.706187, 15.788946], [2.674159, 5.368959, 15.772176], [8.063245, -2.671292, 15.529432], [8.078745, 0.035632, 15.772176], [9.422073, 4.043387, 17.605479], [4.05131, 4.024528, 17.611874], [6.701594, 1.380063, 17.611874], [1.330831, 1.361205, 17.605479], [1.346261, 4.045693, 17.644971], [0.002864, 0.015502, 0.015311], [8.025071, 0.006423, 0.015311], [8.039143, 2.706241, 0.015311], [2.713761, 2.698351, 0.015311], [2.727833, 5.398169, 0.015311], [1.330831, 1.361205, 1.928426], [1.346261, 4.045693, 1.888934], [9.422073, 4.043387, 1.928426], [4.05131, 4.024528, 1.922031], [6.701594, 1.380063, 1.922031], [2.66075, 2.706187, 3.744959], [2.674159, 5.368959, 3.761729], [5.376452, 2.702296, 3.998973], [8.078745, 0.035632, 3.761729], [8.092154, 2.698405, 3.744959], [2.972237, 6.221419, 13.490265], [7.780667, -0.816827, 13.490265], [7.233158, 2.987062, 13.5007], [9.406642, 1.358899, 13.743064], [3.519746, 2.41753, 13.5007], [7.535988, 1.099373, 11.678491], [1.609092, 2.173185, 11.677379], [9.143812, 3.231407, 11.677379], [3.216916, 4.305219, 11.678491], [5.376452, 2.702296, 11.644383], [9.406642, 1.358899, 9.766952], [3.480328, 2.430002, 9.766952], [2.962268, 6.175311, 9.766952], [7.790636, -0.770719, 9.766952], [7.272576, 2.974589, 9.766952], [3.216916, 4.305219, 7.855414], [8.063245, -2.671292, 7.900264], [7.535988, 1.099373, 7.855414], [1.609092, 2.173185, 7.856526], [9.143812, 3.231407, 7.856526], [7.780667, -0.816827, 6.04364], [7.233158, 2.987062, 6.033204], [9.406642, 1.358899, 5.79084], [3.519746, 2.41753, 6.033204], [2.972237, 6.221419, 6.04364], [2.709789, 3e-06, 15.772176], [8.043115, 5.404589, 15.772176], [5.372561, -0.013406, 15.788946], [5.376452, 2.702296, 15.534932], [5.380343, 5.417998, 15.788946], [4.05422, 1.377154, 17.611874], [6.717543, -1.343325, 17.605479], [4.035361, 6.747917, 17.605479], [6.698684, 4.027438, 17.611874], [4.033055, -1.327895, 17.644971], [5.376452, 2.702296, 0.015311], [5.372507, 5.364987, 0.015311], [2.680579, 0.053677, 0.015311], [8.072325, 5.350914, 0.015311], [5.380397, 0.039605, 0.015311], [6.698684, 4.027438, 1.922031], [4.033055, -1.327895, 1.888934], [4.05422, 1.377154, 1.922031], [6.717543, -1.343325, 1.928426], [4.035361, 6.747917, 1.928426], [8.043115, 5.404589, 3.761729], [5.372561, -0.013406, 3.744959], [8.063245, -2.671292, 4.004473], [5.380343, 5.417998, 3.744959], [2.709789, 3e-06, 3.761729], [5.661218, 0.845589, 13.5007], [5.091686, 4.559002, 13.5007], [1.857329, 0.298081, 13.490265], [4.033055, -1.327895, 13.743064], [8.895575, 5.106511, 13.490265], [4.847341, 6.469656, 11.677379], [6.979375, 4.861831, 11.678491], [3.773529, 0.54276, 11.678491], [5.905563, -1.065064, 11.677379], [8.063245, -2.671292, 11.633641], [4.033055, -1.327895, 9.766952], [8.849467, 5.11648, 9.766952], [5.648745, 0.806172, 9.766952], [5.104158, 4.59842, 9.766952], [1.903437, 0.288112, 9.766952], [5.905563, -1.065064, 7.856526], [5.376452, 2.702296, 7.889521], [4.847341, 6.469656, 7.856526], [6.979375, 4.861831, 7.855414], [3.773529, 0.54276, 7.855414], [5.091686, 4.559002, 6.033204], [1.857329, 0.298081, 6.04364], [4.033055, -1.327895, 5.79084], [8.895575, 5.106511, 6.04364], [5.661218, 0.845589, 6.033204]]}}], "run_times": ["r²SCAN equation of state in the DFT code (1 atoms): 7 s on 16 vCPUs (AMD EPYC).", "vibrations with the learned potential PET-OMat (108 atoms): 112 s on 16 vCPUs (AMD EPYC).", "search for sites, and vibrations, with the learned potential PET-OMat, 4 runs (88 to 108 atoms): 68 to 273 s each on 16 vCPUs (AMD EPYC, Intel Xeon).", "r²SCAN relaxation, 14 runs (88 to 108 atoms): 40 to 619 s each on 16 vCPUs (AMD EPYC, Intel Xeon).", "search for the boundary's structure with the learned potential PET-OMat, 3 runs (88 to 100 atoms): 59 to 96 s each on 16 vCPUs (AMD EPYC)."]}